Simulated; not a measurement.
{"material": "HfH₂ on AlN(0001)", "family": "contacts to nitride semiconductors", "design": {"semiconductor": "AlN", "face": "(0001)", "contact": "HfH2"}, "name": "HfH₂ on AlN(0001)", "semiconductor": "AlN", "semiconductor_face": "(0001)", "contact": "HfH2", "contact_structure": "relaxed from COD 2310961", "contact_space_group": "I4/mmm", "spin": "none, so any magnetic order is left out", "terminating_element": null, "segregated_element": null, "method": "Periodic cells of alternating semiconductor and contact, each with two interfaces and its own orientation of the contact, which takes the strain. The learned potential PET-MAD chose each cell's endings and arrangement. Our DFT code then relaxed all but the semiconductor's middle in r²SCAN (PAW, 480 eV). A barrier joins r²SCAN's Fermi level to the bulk's HSE06 band edges through the electrostatic potential in that middle, with spin–orbit coupling in the valence edge. It is the named face's, and the interface energy is the mean of that face's and the opposite one's. The interface energy is against the bulk semiconductor and the strained contact, whose strain energy is the learned potential's, at the chemical potentials given, which are in the middle of any range that is left free, and against the pure element for any added atoms. That with no reservoir has each cell at the potentials that favour it least, of those that the two crystals allow. A relaxation has settled once its forces are under 0.12 eV/Å and the next step promises under 0.03 eV, or once they are under 0.35 eV/Å and two steps have gained under 0.03 eV.", "check_against_measurements": {"summary": "This method failed its comparison with measurements on such contacts. Against published electron barriers of 13 contacts on GaN and AlN, it was 1.16 eV off (root mean square), though studies of n-type and p-type layers differ by more than that among themselves. Within one study, the difference between two contacts was 1.00 eV off, which is worse than the 0.42 eV of predicting none. AlGaN₂, BN, most compounds and interface energies are unchecked. That comparison came before the search was made to favour stoichiometric faces, and a rerun of most of its cases was still worse than predicting none. The calculated gaps of GaN and AlN are 3.15 and 5.61 eV, against a measured 3.43 (Liu et al., MRS Proceedings) and 6.02 (Physical Review B 82, 075208, 2010). So these values are this method's, and aren't known to be a real contact's.", "properties": {}}, "notes": ["on this polar face the barrier is rough, as the potential's slope in the semiconductor's middle is followed in a straight line to the face", "every interface is clean and at 0 K; the search lets the outer 3 to 4 Å of each crystal mix, which for a reactive metal can take up most or all of the contact, as that may be only 11 Å thick", "the search is short and can miss the lowest arrangement, and the barriers have no image lowering or band bending", "the k-mesh is shifted to leave out the zone's centre, so states at a band's very edge aren't sampled; a negative barrier means that the Fermi level lies in the band, and its size is rough", "VASP supplied the band edges' small steps from the k-mesh to the true extrema, and the spin–orbit shift", "in choosing the cells, any more or less N than a stoichiometric face has was priced at whichever end of the semiconductor's range of chemical potentials favours it least", "the search could add or remove outer atoms, so the element that meets the contact needn't be the one that usually ends this face"], "caution": "Some of these results are doubtful; see the notes after them.", "electron_barrier_eV": 1.45, "hole_barrier_eV": 4.15, "hse06_band_gap_eV": 5.61, "interface_energy_J_per_m2": 2.11, "interface_energy_with_no_reservoir_J_per_m2": 2.37, "values_are": "means over the cells", "cells_without_a_result": 0, "barrier_standard_error_eV": 0.24, "barrier_standard_error_is": "from these cells' scatter", "chemical_potentials_against_the_elements_eV": {"Al": -1.63, "N": -1.63, "Hf": -0.8, "H": -0.4}, "cells": [{"contact_face": "(100)", "contact_strains_percent": [1.3, -0.5], "area_angstrom2": 75.2, "formula": "H81Al81Hf36N81", "electron_barrier_eV": 1.11, "hole_barrier_eV": 4.5, "interface_energy_J_per_m2": 2.05, "rough_electron_barrier_at_the_opposite_face_eV": 2.47, "k_mesh": [4, 4, 1], "largest_force_eV_per_angstrom": 0.117, "relaxation_settled": true, "thickest_mixed_layer_angstrom": 0.0, "contact_atoms": 117, "contact_atoms_over_3.6_angstrom_from_the_semiconductors": 77, "structure_from_the_learned_potential": {"lattice_angstrom": [[-1.553, -8.069, 0.0], [9.318, 0.0, 0.0], [4.582, 3.121, 36.189]], "species": ["H", "H", "H", "Hf", "H", "H", "H", "H", "Hf", "H", "Hf", "H", "Hf", "Hf", "H", "H", "H", "H", "H", "H", "H", "H", "H", "H", "Hf", "Hf", "H", "Hf", "H", "Hf", "Hf", "H", "N", "N", "N", "N", "N", "N", "N", "N", "N", "Al", "Al", "Al", "Al", "Al", "Al", "Al", "Al", "Al", "N", "N", "N", "N", "N", "N", "N", "N", "N", "Al", "Al", "Al", "Al", "Al", "Al", "Al", "Al", "Al", "N", "N", "N", "N", "N", "N", "N", "N", "N", "Al", "Al", "Al", "Al", "Al", "Al", "Al", "Al", "Al", "N", "N", "N", "N", "N", "N", "N", "N", "N", "Al", "Al", "Al", "Al", "Al", "Al", "Al", "Al", "Al", "N", "N", "N", "N", "N", "N", "N", "N", "N", "Al", "Al", "Al", "Al", "Al", "Al", "Al", "Al", "Al", "N", "N", "N", "N", "N", "N", "N", "N", "N", "Al", "Al", "Al", "Al", "Al", "Al", "Al", "Al", "Al", "N", "N", "N", "N", "N", "N", "N", "N", "N", "Al", "Al", "Al", "Al", "Al", "Al", "Al", "Al", "Al", "N", "N", "N", "N", "N", "N", "N", "N", "N", "Al", "Al", "Al", "Al", "Al", "Al", "Al", "Al", "Al", "N", "N", "N", "N", "N", "N", "N", "N", "N", "Al", "Al", "Al", "Al", "Al", "Al", "Al", "Al", "Al", "H", "H", "H", "H", "H", "H", "H", "H", "H", "Hf", "Hf", "Hf", "Hf", "Hf", "Hf", "H", "H", "H", "H", "H", "H", "H", "H", "H", "H", "Hf", "Hf", "Hf", "Hf", "Hf", "H", "H", "H", "H", "H", "H", "H", "H", "H", "H", "Hf", "Hf", "Hf", "Hf", "Hf", "H", "H", "H", "H", "H", "H", "H", "H", "H", "H", "Hf", "Hf", "Hf", "Hf", "Hf", "H", "H", "H", "H", "H", "H", "H", "H", "H", "H", "Hf", "Hf", "Hf", "Hf", "Hf", "H", "H", "H", "H", "H", "H", "H", "H", "H", "H"], "cartesian_positions_angstrom": [[7.442, -2.903, -14.282], [5.386, -3.698, -14.14], [-0.642, -6.144, -14.229], [7.043, -4.94, -14.185], [0.163, -2.105, -14.135], [1.42, -5.281, -14.137], [4.226, -0.382, -14.134], [4.718, -7.716, -14.055], [0.56, -0.09, -14.152], [2.182, -1.292, -14.13], [5.809, -1.659, -14.062], [6.692, -6.972, -14.041], [3.094, -6.488, -14.069], [1.821, -3.297, -14.054], [3.496, -4.495, -13.915], [5.929, -5.442, -12.755], [6.363, -3.175, -12.684], [4.703, -1.924, -12.549], [8.89, -0.612, -12.579], [1.983, -6.798, -12.496], [-0.096, -7.666, -12.495], [0.659, -3.65, -12.48], [6.867, -1.085, -12.465], [7.955, -4.56, -12.498], [0.265, -5.654, -12.491], [8.232, -2.524, -12.47], [2.864, -2.857, -12.446], [3.175, -0.702, -12.463], [4.192, -6.276, -12.379], [4.481, -4.295, -11.945], [6.056, -7.288, -11.891], [1.594, -2.744, -11.124], [6.104, -5.438, -10.384], [3.116, -0.075, -10.386], [0.038, -5.417, -10.36], [7.813, -2.718, -10.333], [4.655, -2.816, -10.295], [3.165, -5.261, -10.288], [4.723, -8.032, -10.27], [7.613, -7.994, -10.267], [1.525, -2.645, -10.108], [1.634, -6.289, -9.76], [4.717, -0.951, -9.758], [6.26, -3.62, -9.696], [1.47, -0.792, -9.688], [7.757, -6.236, -9.687], [-0.011, -3.641, -9.638], [7.75, -0.946, -9.587], [4.592, -6.277, -9.578], [3.094, -3.559, -9.528], [1.573, -6.283, -7.85], [4.67, -0.913, -7.847], [6.228, -3.6, -7.811], [1.534, -0.866, -7.807], [7.763, -6.248, -7.805], [0.003, -3.602, -7.775], [7.759, -0.925, -7.734], [4.649, -6.275, -7.728], [3.094, -3.57, -7.697], [3.116, -0.005, -7.21], [0.018, -5.396, -7.178], [7.754, -8.051, -7.171], [4.677, -2.686, -7.168], [6.213, -5.377, -7.155], [6.2, -0.015, -7.16], [1.535, -2.661, -7.148], [7.768, -2.714, -7.142], [3.092, -5.38, -7.14], [0.008, -5.388, -5.291], [3.098, -5.382, -5.266], [1.544, -2.678, -5.273], [-0.002, 0.008, -5.286], [6.213, -5.378, -5.276], [4.668, -2.688, -5.284], [1.557, -8.072, -5.31], [7.766, -2.701, -5.269], [4.654, -8.076, -5.278], [7.766, -6.274, -4.671], [1.553, -6.285, -4.67], [0.003, -3.593, -4.669], [7.765, -0.899, -4.675], [4.657, -6.28, -4.673], [3.105, -3.582, -4.678], [1.552, -0.887, -4.675], [6.211, -3.588, -4.664], [4.656, -0.897, -4.672], [7.765, -6.276, -2.781], [1.553, -6.276, -2.781], [0.0, -3.586, -2.781], [7.765, -0.897, -2.781], [4.659, -6.276, -2.781], [3.106, -3.586, -2.781], [1.553, -0.897, -2.781], [6.212, -3.586, -2.781], [4.659, -0.897, -2.781], [0.0, -5.38, -2.193], [3.106, -5.38, -2.193], [1.553, -2.69, -2.193], [0.0, 0.0, -2.193], [6.212, -5.38, -2.193], [4.659, -2.69, -2.193], [1.553, -8.069, -2.193], [7.765, -2.69, -2.193], [4.659, -8.069, -2.193], [0.0, -5.38, -0.294], [3.106, -5.38, -0.294], [1.553, -2.69, -0.294], [0.0, 0.0, -0.294], [6.212, -5.38, -0.294], [4.659, -2.69, -0.294], [1.553, -8.069, -0.294], [7.765, -2.69, -0.294], [4.659, -8.069, -0.294], [7.765, -6.276, 0.294], [1.553, -6.276, 0.294], [0.0, -3.586, 0.294], [7.765, -0.897, 0.294], [4.659, -6.276, 0.294], [3.106, -3.586, 0.294], [1.553, -0.897, 0.294], [6.212, -3.586, 0.294], [4.659, -0.897, 0.294], [7.765, -6.276, 2.193], [1.553, -6.276, 2.193], [0.0, -3.586, 2.193], [7.765, -0.897, 2.193], [4.659, -6.276, 2.193], [3.106, -3.586, 2.193], [1.553, -0.897, 2.193], [6.212, -3.586, 2.193], [4.659, -0.897, 2.193], [0.0, -5.38, 2.781], [3.106, -5.38, 2.781], [1.553, -2.69, 2.781], [0.0, 0.0, 2.781], [6.212, -5.38, 2.781], [4.659, -2.69, 2.781], [1.553, -8.069, 2.781], [7.765, -2.69, 2.781], [4.659, -8.069, 2.781], [0.007, -5.378, 4.696], [3.106, -5.382, 4.701], [1.553, -2.688, 4.693], [-0.002, -0.005, 4.705], [6.205, -5.382, 4.702], [4.654, -2.685, 4.694], [1.553, -8.069, 4.693], [7.771, -2.686, 4.703], [4.662, -8.07, 4.703], [7.77, -6.273, 5.236], [1.556, -6.283, 5.263], [0.009, -3.586, 5.257], [7.762, -0.895, 5.267], [4.651, -6.282, 5.263], [3.1, -3.587, 5.251], [1.559, -0.898, 5.257], [6.209, -3.579, 5.235], [4.656, -0.89, 5.253], [6.21, -3.572, 7.144], [7.774, -6.265, 7.146], [3.094, -3.584, 7.172], [4.659, -0.885, 7.174], [1.563, -0.896, 7.182], [0.017, -3.589, 7.189], [1.559, -6.291, 7.194], [4.644, -6.286, 7.217], [7.762, -0.895, 7.234], [6.22, -5.365, 7.658], [-1.53, -8.044, 7.696], [4.65, -2.68, 7.689], [7.769, -2.717, 7.7], [0.009, -5.391, 7.719], [3.087, -5.363, 7.734], [1.561, -2.677, 7.747], [3.113, -0.013, 7.764], [6.189, -0.011, 7.754], [6.216, -5.335, 9.552], [4.645, -2.685, 9.58], [-1.537, -8.01, 9.619], [0.016, -5.412, 9.648], [7.784, -2.746, 9.662], [3.086, -5.346, 9.702], [3.108, -0.036, 9.712], [1.555, -2.664, 9.713], [6.222, -0.011, 9.804], [7.847, -0.94, 10.03], [4.678, -6.206, 10.072], [6.174, -3.568, 10.138], [7.732, -6.217, 10.176], [0.032, -3.633, 10.17], [1.561, -6.306, 10.225], [1.515, -0.862, 10.252], [3.127, -3.546, 10.233], [4.596, -1.001, 10.402], [5.21, -6.236, 11.751], [3.222, -7.094, 11.837], [7.593, -5.767, 11.804], [7.963, -1.076, 11.776], [0.178, -3.824, 11.811], [5.82, -3.785, 11.807], [1.378, -6.24, 11.908], [1.227, -0.641, 11.925], [3.322, -3.369, 11.927], [4.8, -8.078, 12.27], [4.888, -2.636, 13.214], [6.369, -5.724, 13.409], [2.118, -7.365, 13.446], [-0.138, -0.935, 13.475], [0.974, -4.148, 13.547], [1.411, -2.206, 13.456], [3.317, -1.322, 13.472], [4.674, -4.629, 13.484], [-1.37, -7.008, 13.535], [2.567, -5.373, 13.516], [-0.615, -2.9, 13.522], [0.543, -6.113, 13.61], [6.601, -3.692, 13.545], [6.022, -7.743, 13.7], [5.264, -0.615, 13.702], [3.644, -5.008, 15.148], [6.412, -0.152, 15.282], [-0.422, -6.595, 15.212], [7.642, -3.329, 15.144], [2.39, -1.776, 15.16], [5.288, -6.203, 15.184], [8.061, -1.333, 15.208], [1.185, -7.833, 15.212], [-0.04, -4.56, 15.189], [4.026, -2.986, 15.081], [2.02, -3.783, 15.227], [3.198, -7.01, 15.187], [7.294, -5.342, 15.183], [5.975, -2.146, 15.12], [0.778, -0.538, 15.224], [0.977, -4.199, 16.933], [2.198, -7.425, 16.909], [6.28, -5.791, 16.896], [5.0, -2.591, 16.852], [9.072, -0.973, 16.932], [2.609, -5.42, 16.89], [5.374, -0.584, 16.941], [7.888, -7.035, 16.941], [6.648, -3.779, 16.885], [1.368, -2.199, 16.903], [8.67, -2.972, 16.911], [0.591, -6.194, 16.951], [4.639, -4.592, 16.881], [3.377, -1.364, 16.902], [5.906, -7.802, 16.951], [7.655, -3.398, 18.62], [-0.43, -6.636, 18.654], [3.623, -5.013, 18.598], [2.36, -1.798, 18.609], [6.42, -0.17, 18.637], [-0.036, -4.622, 18.646], [1.192, -7.859, 18.618], [5.258, -6.229, 18.614], [3.999, -3.004, 18.589], [8.039, -1.396, 18.634], [6.023, -2.178, 18.592], [7.276, -5.399, 18.635], [1.987, -3.807, 18.642], [0.733, -0.575, 18.67], [3.242, -7.015, 18.607], [5.014, -2.587, 20.297], [6.252, -5.818, 20.336], [0.957, -4.234, 20.398], [9.01, -0.994, 20.408], [2.223, -7.443, 20.309], [6.647, -3.798, 20.341], [7.868, -7.054, 20.351], [2.598, -5.444, 20.303], [1.323, -2.226, 20.294], [5.4, -0.582, 20.339], [3.386, -1.371, 20.283], [4.631, -4.586, 20.299], [8.657, -3.005, 20.361], [5.852, -7.829, 20.376], [0.584, -6.232, 20.353]]}, "structure_relaxed_in_r2scan": {"lattice_angstrom": [[-1.553, -8.069, 0.0], [9.318, 0.0, 0.0], [4.662, 3.04, 36.145]], "species": ["H", "H", "H", "Hf", "H", "H", "H", "H", "Hf", "H", "Hf", "H", "Hf", "Hf", "H", "H", "H", "H", "H", "H", "H", "H", "H", "H", "Hf", "Hf", "H", "Hf", "H", "Hf", "Hf", "H", "N", "N", "N", "N", "N", "N", "N", "N", "N", "Al", "Al", "Al", "Al", "Al", "Al", "Al", "Al", "Al", "N", "N", "N", "N", "N", "N", "N", "N", "N", "Al", "Al", "Al", "Al", "Al", "Al", "Al", "Al", "Al", "N", "N", "N", "N", "N", "N", "N", "N", "N", "Al", "Al", "Al", "Al", "Al", "Al", "Al", "Al", "Al", "N", "N", "N", "N", "N", "N", "N", "N", "N", "Al", "Al", "Al", "Al", "Al", "Al", "Al", "Al", "Al", "N", "N", "N", "N", "N", "N", "N", "N", "N", "Al", "Al", "Al", "Al", "Al", "Al", "Al", "Al", "Al", "N", "N", "N", "N", "N", "N", "N", "N", "N", "Al", "Al", "Al", "Al", "Al", "Al", "Al", "Al", "Al", "N", "N", "N", "N", "N", "N", "N", "N", "N", "Al", "Al", "Al", "Al", "Al", "Al", "Al", "Al", "Al", "N", "N", "N", "N", "N", "N", "N", "N", "N", "Al", "Al", "Al", "Al", "Al", "Al", "Al", "Al", "Al", "N", "N", "N", "N", "N", "N", "N", "N", "N", "Al", "Al", "Al", "Al", "Al", "Al", "Al", "Al", "Al", "H", "H", "H", "H", "H", "H", "H", "H", "H", "Hf", "Hf", "Hf", "Hf", "Hf", "Hf", "H", "H", "H", "H", "H", "H", "H", "H", "H", "H", "Hf", "Hf", "Hf", "Hf", "Hf", "H", "H", "H", "H", "H", "H", "H", "H", "H", "H", "Hf", "Hf", "Hf", "Hf", "Hf", "H", "H", "H", "H", "H", "H", "H", "H", "H", "H", "Hf", "Hf", "Hf", "Hf", "Hf", "H", "H", "H", "H", "H", "H", "H", "H", "H", "H", "Hf", "Hf", "Hf", "Hf", "Hf", "H", "H", "H", "H", "H", "H", "H", "H", "H", "H"], "cartesian_positions_angstrom": [[7.38, -2.811, -14.205], [5.317, -3.6, -14.104], [-0.697, -6.037, -14.193], [6.97, -4.845, -14.118], [0.11, -1.991, -14.11], [1.376, -5.184, -14.114], [4.16, -0.307, -14.114], [4.664, -7.63, -14.012], [0.502, 0.032, -14.088], [2.131, -1.182, -14.102], [5.744, -1.557, -14.033], [6.631, -6.847, -14.071], [3.022, -6.412, -14.024], [1.763, -3.183, -13.993], [3.415, -4.415, -13.949], [5.917, -5.331, -12.64], [6.31, -3.152, -12.552], [4.703, -1.806, -12.464], [8.787, -0.488, -12.539], [1.934, -6.7, -12.424], [-0.104, -7.564, -12.444], [0.624, -3.578, -12.411], [6.791, -1.06, -12.411], [7.948, -4.438, -12.462], [0.227, -5.572, -12.481], [8.226, -2.413, -12.448], [2.842, -2.769, -12.396], [3.144, -0.625, -12.427], [4.107, -6.147, -12.362], [4.429, -4.158, -12.03], [5.834, -7.243, -11.997], [1.607, -2.732, -11.075], [6.109, -5.436, -10.324], [3.123, -0.077, -10.336], [0.032, -5.415, -10.334], [7.803, -2.698, -10.292], [4.643, -2.798, -10.248], [3.16, -5.263, -10.207], [4.719, -8.003, -10.21], [7.659, -8.04, -10.185], [1.537, -2.662, -10.057], [1.635, -6.284, -9.761], [4.727, -0.944, -9.75], [6.25, -3.627, -9.711], [1.478, -0.811, -9.669], [7.739, -6.267, -9.721], [-0.018, -3.637, -9.646], [7.76, -0.918, -9.593], [4.603, -6.244, -9.554], [3.101, -3.569, -9.504], [1.567, -6.285, -7.815], [4.668, -0.908, -7.808], [6.224, -3.596, -7.786], [1.543, -0.874, -7.762], [7.761, -6.246, -7.784], [0.001, -3.6, -7.75], [7.753, -0.923, -7.703], [4.65, -6.272, -7.681], [3.096, -3.566, -7.652], [3.116, -0.004, -7.208], [0.012, -5.398, -7.19], [7.753, -8.047, -7.196], [4.68, -2.684, -7.172], [6.218, -5.374, -7.164], [6.202, -0.012, -7.166], [1.532, -2.662, -7.149], [7.764, -2.712, -7.156], [3.088, -5.379, -7.146], [0.006, -5.387, -5.278], [3.096, -5.381, -5.249], [1.54, -2.678, -5.254], [-0.004, 0.011, -5.277], [6.214, -5.376, -5.262], [4.67, -2.686, -5.266], [1.559, -8.071, -5.288], [7.765, -2.699, -5.257], [4.653, -8.074, -5.262], [7.766, -6.273, -4.687], [1.552, -6.283, -4.682], [-0.0, -3.593, -4.682], [7.765, -0.897, -4.692], [4.657, -6.278, -4.689], [3.104, -3.579, -4.693], [1.549, -0.884, -4.691], [6.213, -3.588, -4.676], [4.658, -0.896, -4.682], [7.765, -6.276, -2.781], [1.553, -6.276, -2.781], [0.0, -3.586, -2.781], [7.765, -0.897, -2.781], [4.659, -6.276, -2.781], [3.106, -3.586, -2.781], [1.553, -0.897, -2.781], [6.212, -3.586, -2.781], [4.659, -0.897, -2.781], [0.0, -5.38, -2.193], [3.106, -5.38, -2.193], [1.553, -2.69, -2.193], [0.0, 0.0, -2.193], [6.212, -5.38, -2.193], [4.659, -2.69, -2.193], [1.553, -8.069, -2.193], [7.765, -2.69, -2.193], [4.659, -8.069, -2.193], [0.0, -5.38, -0.294], [3.106, -5.38, -0.294], [1.553, -2.69, -0.294], [0.0, 0.0, -0.294], [6.212, -5.38, -0.294], [4.659, -2.69, -0.294], [1.553, -8.069, -0.294], [7.765, -2.69, -0.294], [4.659, -8.069, -0.294], [7.765, -6.276, 0.294], [1.553, -6.276, 0.294], [0.0, -3.586, 0.294], [7.765, -0.897, 0.294], [4.659, -6.276, 0.294], [3.106, -3.586, 0.294], [1.553, -0.897, 0.294], [6.212, -3.586, 0.294], [4.659, -0.897, 0.294], [7.765, -6.276, 2.193], [1.553, -6.276, 2.193], [0.0, -3.586, 2.193], [7.765, -0.897, 2.193], [4.659, -6.276, 2.193], [3.106, -3.586, 2.193], [1.553, -0.897, 2.193], [6.212, -3.586, 2.193], [4.659, -0.897, 2.193], [0.0, -5.38, 2.781], [3.106, -5.38, 2.781], [1.553, -2.69, 2.781], [0.0, 0.0, 2.781], [6.212, -5.38, 2.781], [4.659, -2.69, 2.781], [1.553, -8.069, 2.781], [7.765, -2.69, 2.781], [4.659, -8.069, 2.781], [0.004, -5.38, 4.683], [3.106, -5.385, 4.688], [1.551, -2.69, 4.683], [-0.003, -0.004, 4.689], [6.204, -5.382, 4.685], [4.657, -2.686, 4.686], [1.554, -8.07, 4.684], [7.771, -2.686, 4.686], [4.665, -8.069, 4.691], [7.766, -6.275, 5.254], [1.553, -6.282, 5.276], [0.004, -3.59, 5.272], [7.764, -0.897, 5.285], [4.653, -6.28, 5.282], [3.101, -3.59, 5.259], [1.555, -0.898, 5.267], [6.216, -3.583, 5.25], [4.662, -0.889, 5.267], [6.22, -3.576, 7.139], [7.763, -6.269, 7.144], [3.098, -3.59, 7.157], [4.671, -0.885, 7.17], [1.557, -0.896, 7.17], [0.009, -3.597, 7.182], [1.556, -6.293, 7.186], [4.645, -6.282, 7.209], [7.762, -0.897, 7.216], [6.22, -5.362, 7.72], [-1.538, -8.045, 7.743], [4.659, -2.687, 7.708], [7.771, -2.714, 7.753], [-0.003, -5.402, 7.761], [3.083, -5.367, 7.772], [1.558, -2.684, 7.757], [3.115, -0.02, 7.782], [6.203, -0.006, 7.804], [6.209, -5.323, 9.591], [4.65, -2.698, 9.564], [-1.538, -8.017, 9.636], [-0.002, -5.432, 9.654], [7.799, -2.743, 9.683], [3.064, -5.348, 9.714], [3.118, -0.058, 9.687], [1.554, -2.673, 9.667], [6.239, 0.005, 9.788], [7.86, -0.946, 10.155], [4.666, -6.189, 10.148], [6.175, -3.542, 10.232], [7.708, -6.225, 10.305], [0.05, -3.653, 10.212], [1.538, -6.345, 10.28], [1.521, -0.879, 10.263], [3.125, -3.533, 10.243], [4.622, -1.006, 10.388], [5.199, -6.17, 11.805], [3.211, -6.985, 11.882], [7.675, -5.478, 11.848], [7.879, -1.157, 11.87], [0.401, -3.866, 11.798], [5.759, -3.762, 11.85], [1.124, -6.574, 11.87], [1.156, -0.838, 11.891], [3.328, -3.27, 11.906], [4.79, -7.998, 12.253], [4.863, -2.592, 13.256], [6.439, -5.679, 13.446], [2.056, -7.316, 13.507], [-0.146, -0.86, 13.507], [0.86, -4.08, 13.688], [1.371, -2.175, 13.525], [3.302, -1.293, 13.494], [4.659, -4.582, 13.488], [-1.345, -6.963, 13.537], [2.503, -5.319, 13.489], [-0.682, -2.829, 13.522], [0.507, -6.051, 13.634], [6.606, -3.635, 13.55], [5.998, -7.694, 13.712], [5.251, -0.553, 13.692], [3.606, -4.948, 15.134], [6.395, -0.106, 15.286], [-0.442, -6.552, 15.244], [7.594, -3.297, 15.18], [2.361, -1.719, 15.19], [5.276, -6.151, 15.205], [8.039, -1.288, 15.209], [1.174, -7.79, 15.262], [-0.102, -4.54, 15.313], [3.995, -2.946, 15.144], [1.989, -3.726, 15.268], [3.175, -6.96, 15.203], [7.258, -5.308, 15.246], [5.944, -2.096, 15.141], [0.739, -0.497, 15.27], [0.965, -4.147, 16.967], [2.197, -7.379, 16.934], [6.253, -5.753, 16.919], [4.977, -2.552, 16.875], [9.035, -0.925, 16.96], [2.597, -5.369, 16.904], [5.358, -0.544, 16.946], [7.862, -6.993, 16.962], [6.621, -3.752, 16.918], [1.344, -2.145, 16.936], [8.648, -2.929, 16.935], [0.579, -6.151, 16.974], [4.612, -4.551, 16.88], [3.36, -1.317, 16.929], [5.879, -7.754, 16.946], [7.637, -3.365, 18.64], [-0.436, -6.596, 18.662], [3.63, -4.968, 18.612], [2.346, -1.751, 18.646], [6.413, -0.135, 18.655], [-0.056, -4.588, 18.653], [1.183, -7.815, 18.636], [5.244, -6.2, 18.643], [3.985, -2.962, 18.617], [8.017, -1.367, 18.653], [6.015, -2.135, 18.61], [7.271, -5.369, 18.644], [1.994, -3.764, 18.651], [0.72, -0.537, 18.669], [3.244, -6.978, 18.634], [5.014, -2.547, 20.315], [6.272, -5.793, 20.351], [0.965, -4.198, 20.384], [9.011, -0.983, 20.407], [2.219, -7.395, 20.323], [6.65, -3.772, 20.361], [7.87, -7.036, 20.367], [2.607, -5.401, 20.315], [1.321, -2.197, 20.317], [5.407, -0.544, 20.357], [3.383, -1.338, 20.312], [4.635, -4.564, 20.318], [8.658, -2.978, 20.358], [5.86, -7.801, 20.377], [0.585, -6.197, 20.353]]}}, {"contact_face": "(101)", "contact_strains_percent": [4.4, -6.0], "area_angstrom2": 75.2, "formula": "H80Al81Hf38N81", "electron_barrier_eV": 2.15, "hole_barrier_eV": 3.46, "interface_energy_J_per_m2": 2.09, "rough_electron_barrier_at_the_opposite_face_eV": 1.08, "k_mesh": [4, 4, 1], "largest_force_eV_per_angstrom": 0.115, "relaxation_settled": true, "thickest_mixed_layer_angstrom": 0.0, "contact_atoms": 118, "contact_atoms_over_3.6_angstrom_from_the_semiconductors": 79, "structure_from_the_learned_potential": {"lattice_angstrom": [[-1.553, -8.069, 0.0], [9.318, 0.0, 0.0], [-1.839, -0.326, 36.602]], "species": ["Hf", "Hf", "Hf", "Hf", "Hf", "Hf", "Hf", "Hf", "H", "H", "H", "H", "H", "H", "H", "H", "H", "H", "H", "H", "H", "H", "H", "H", "Hf", "Hf", "Hf", "Hf", "Hf", "Hf", "N", "N", "N", "N", "N", "N", "N", "N", "N", "Al", "Al", "Al", "Al", "Al", "Al", "Al", "Al", "Al", "N", "N", "N", "N", "N", "N", "N", "N", "N", "Al", "Al", "Al", "Al", "Al", "Al", "Al", "Al", "Al", "N", "N", "N", "N", "N", "N", "N", "N", "N", "Al", "Al", "Al", "Al", "Al", "Al", "Al", "Al", "Al", "N", "N", "N", "N", "N", "N", "N", "N", "N", "Al", "Al", "Al", "Al", "Al", "Al", "Al", "Al", "Al", "N", "N", "N", "N", "N", "N", "N", "N", "N", "Al", "Al", "Al", "Al", "Al", "Al", "Al", "Al", "Al", "N", "N", "N", "N", "N", "N", "N", "N", "N", "Al", "Al", "Al", "Al", "Al", "Al", "Al", "Al", "Al", "N", "N", "N", "N", "N", "N", "N", "N", "N", "Al", "Al", "Al", "Al", "Al", "Al", "Al", "Al", "Al", "N", "N", "N", "N", "N", "N", "N", "N", "N", "Al", "Al", "Al", "Al", "Al", "Al", "Al", "Al", "Al", "N", "N", "N", "N", "N", "N", "N", "N", "N", "Al", "Al", "Al", "Al", "Al", "Al", "Al", "Al", "Al", "H", "H", "H", "H", "H", "H", "H", "H", "H", "H", "H", "H", "H", "H", "H", "H", "Hf", "Hf", "Hf", "Hf", "Hf", "Hf", "Hf", "Hf", "H", "H", "H", "H", "H", "H", "H", "H", "H", "H", "H", "H", "H", "H", "H", "H", "Hf", "Hf", "Hf", "Hf", "Hf", "Hf", "Hf", "Hf", "H", "H", "H", "H", "H", "H", "H", "H", "H", "H", "H", "H", "H", "H", "H", "H", "Hf", "Hf", "Hf", "Hf", "Hf", "Hf", "Hf", "Hf", "H", "H", "H", "H", "H", "H", "H", "H", "H", "H", "H", "H", "H", "H", "H", "H"], "cartesian_positions_angstrom": [[7.138, -5.924, -14.81], [5.979, 0.056, -14.819], [0.434, -3.786, -14.758], [1.214, -6.899, -14.754], [3.765, -5.022, -14.752], [6.421, -2.93, -14.667], [-0.086, -0.807, -14.673], [3.163, -1.883, -14.419], [7.323, -1.212, -14.093], [5.277, -6.362, -14.113], [7.868, -4.191, -14.056], [1.828, -5.011, -14.055], [-0.633, -7.191, -14.07], [1.249, -2.15, -13.964], [4.582, -3.355, -13.927], [3.006, -0.116, -13.16], [0.101, -3.386, -12.783], [6.119, -0.072, -12.877], [7.673, -6.147, -12.736], [-0.089, -0.443, -12.721], [6.381, -3.035, -12.62], [3.144, -2.864, -12.492], [1.456, -6.206, -12.586], [4.604, -6.004, -12.333], [1.718, -4.298, -12.039], [6.15, -7.175, -12.056], [-0.118, -7.281, -12.071], [3.078, -7.178, -12.063], [7.814, -4.293, -12.008], [4.72, -4.068, -11.997], [1.529, -8.007, -10.431], [-0.017, -5.37, -10.405], [6.227, -5.344, -10.395], [3.091, -5.351, -10.374], [4.647, -7.997, -10.391], [7.747, -7.994, -10.37], [7.791, -2.789, -10.29], [1.569, -2.799, -10.284], [4.685, -2.77, -10.218], [7.761, -0.97, -9.762], [1.55, -0.986, -9.758], [4.654, -0.946, -9.752], [1.528, -6.261, -9.644], [4.652, -6.24, -9.643], [7.758, -6.253, -9.617], [0.021, -3.56, -9.594], [3.11, -3.552, -9.562], [6.249, -3.548, -9.561], [1.553, -0.907, -7.866], [7.762, -0.906, -7.865], [4.654, -0.894, -7.86], [1.547, -6.269, -7.799], [4.66, -6.26, -7.798], [7.763, -6.265, -7.78], [0.006, -3.599, -7.746], [3.109, -3.595, -7.727], [6.222, -3.595, -7.727], [6.212, -0.009, -7.204], [9.316, -0.016, -7.202], [3.101, -0.012, -7.197], [4.663, -2.676, -7.149], [1.553, -2.682, -7.147], [7.774, -2.68, -7.147], [3.103, -5.384, -7.134], [-0.001, -5.381, -7.129], [6.21, -5.381, -7.125], [0.0, -5.385, -5.27], [3.105, -5.387, -5.273], [1.553, -2.684, -5.278], [-0.0, -0.005, -5.315], [6.21, -5.386, -5.267], [4.66, -2.682, -5.279], [1.551, -8.073, -5.313], [7.768, -2.683, -5.278], [4.659, -8.072, -5.316], [7.765, -6.285, -4.662], [1.552, -6.285, -4.661], [0.001, -3.584, -4.66], [7.764, -0.893, -4.669], [4.658, -6.285, -4.661], [3.107, -3.584, -4.664], [1.552, -0.894, -4.668], [6.213, -3.583, -4.662], [4.659, -0.892, -4.67], [7.765, -6.276, -2.781], [1.553, -6.276, -2.781], [0.0, -3.586, -2.781], [7.765, -0.897, -2.781], [4.659, -6.276, -2.781], [3.106, -3.586, -2.781], [1.553, -0.897, -2.781], [6.212, -3.586, -2.781], [4.659, -0.897, -2.781], [0.0, -5.38, -2.193], [3.106, -5.38, -2.193], [1.553, -2.69, -2.193], [0.0, 0.0, -2.193], [6.212, -5.38, -2.193], [4.659, -2.69, -2.193], [1.553, -8.069, -2.193], [7.765, -2.69, -2.193], [4.659, -8.069, -2.193], [0.0, -5.38, -0.294], [3.106, -5.38, -0.294], [1.553, -2.69, -0.294], [0.0, 0.0, -0.294], [6.212, -5.38, -0.294], [4.659, -2.69, -0.294], [1.553, -8.069, -0.294], [7.765, -2.69, -0.294], [4.659, -8.069, -0.294], [7.765, -6.276, 0.294], [1.553, -6.276, 0.294], [0.0, -3.586, 0.294], [7.765, -0.897, 0.294], [4.659, -6.276, 0.294], [3.106, -3.586, 0.294], [1.553, -0.897, 0.294], [6.212, -3.586, 0.294], [4.659, -0.897, 0.294], [7.765, -6.276, 2.193], [1.553, -6.276, 2.193], [0.0, -3.586, 2.193], [7.765, -0.897, 2.193], [4.659, -6.276, 2.193], [3.106, -3.586, 2.193], [1.553, -0.897, 2.193], [6.212, -3.586, 2.193], [4.659, -0.897, 2.193], [0.0, -5.38, 2.781], [3.106, -5.38, 2.781], [1.553, -2.69, 2.781], [0.0, 0.0, 2.781], [6.212, -5.38, 2.781], [4.659, -2.69, 2.781], [1.553, -8.069, 2.781], [7.765, -2.69, 2.781], [4.659, -8.069, 2.781], [-0.003, -5.379, 4.697], [3.102, -5.379, 4.697], [1.559, -2.685, 4.69], [-0.001, -0.001, 4.689], [6.215, -5.386, 4.693], [4.661, -2.688, 4.692], [1.548, -8.066, 4.692], [7.77, -2.689, 4.698], [4.653, -8.073, 4.694], [7.767, -6.284, 5.266], [1.547, -6.278, 5.264], [0.013, -3.584, 5.257], [7.765, -0.891, 5.257], [4.656, -6.278, 5.251], [3.109, -3.582, 5.257], [1.55, -0.893, 5.262], [6.213, -3.591, 5.247], [4.648, -0.895, 5.261], [6.222, -3.601, 7.161], [4.653, -6.278, 7.166], [1.544, -0.889, 7.181], [7.757, -0.885, 7.179], [0.028, -3.578, 7.178], [3.124, -3.577, 7.178], [1.54, -6.274, 7.193], [4.636, -0.894, 7.188], [7.771, -6.291, 7.198], [7.775, -2.69, 7.684], [3.103, -5.374, 7.704], [6.21, -5.396, 7.715], [6.191, 0.002, 7.716], [4.685, -2.691, 7.724], [-0.008, -5.365, 7.736], [1.583, -2.67, 7.742], [1.526, -8.064, 7.758], [-0.004, -0.016, 7.767], [7.786, -2.693, 9.581], [3.103, -5.368, 9.62], [6.15, -0.002, 9.644], [6.203, -5.428, 9.646], [4.745, -2.698, 9.664], [-0.034, -5.325, 9.684], [1.638, -2.655, 9.681], [1.495, -8.036, 9.724], [9.279, -0.049, 9.747], [4.629, -6.286, 10.147], [0.037, -3.503, 10.154], [3.181, -3.589, 10.165], [1.535, -6.21, 10.17], [6.298, -3.637, 10.159], [7.67, -0.943, 10.174], [4.608, -0.907, 10.198], [7.76, -6.295, 10.212], [1.531, -0.901, 10.434], [6.928, -1.354, 11.669], [6.987, -4.068, 11.672], [0.111, -2.733, 11.666], [1.53, -5.783, 11.776], [3.621, -3.735, 11.758], [4.533, -6.316, 11.781], [4.233, -1.23, 11.86], [7.972, -6.297, 11.912], [2.533, -2.162, 12.867], [8.614, -1.057, 12.89], [0.463, -7.186, 12.916], [5.806, -3.085, 12.998], [5.345, -0.043, 13.007], [-0.136, -4.215, 13.003], [6.396, -6.158, 13.05], [3.145, -5.186, 13.091], [0.635, -2.42, 13.496], [3.378, -0.465, 13.487], [-1.439, -7.443, 13.538], [7.211, -4.415, 13.577], [6.717, -1.385, 13.608], [3.899, -3.441, 13.637], [1.248, -5.508, 13.664], [4.55, -6.457, 13.696], [1.469, -0.732, 14.282], [8.075, -2.727, 14.3], [4.771, -1.713, 14.302], [1.992, -3.739, 14.331], [-0.699, -5.742, 14.328], [5.979, -7.766, 14.345], [2.617, -6.834, 14.336], [5.336, -4.706, 14.357], [4.097, -3.394, 15.717], [3.514, -0.384, 15.623], [1.373, -5.414, 15.724], [7.406, -4.397, 15.69], [6.826, -1.378, 15.701], [4.697, -6.418, 15.748], [0.8, -2.39, 15.659], [-1.324, -7.438, 15.638], [2.177, -3.691, 16.392], [1.61, -0.683, 16.357], [-0.537, -5.717, 16.378], [5.499, -4.688, 16.397], [4.9, -1.675, 16.376], [2.763, -6.736, 16.377], [8.219, -2.687, 16.376], [6.096, -7.738, 16.381], [0.273, -4.002, 17.096], [9.034, -0.976, 17.094], [6.883, -6.016, 17.075], [3.578, -5.01, 17.082], [2.996, -1.977, 17.102], [0.853, -7.036, 17.055], [6.306, -2.974, 17.096], [4.174, -8.035, 17.06], [2.342, -3.658, 18.438], [1.76, -0.641, 18.416], [-0.36, -5.649, 18.414], [5.648, -4.659, 18.427], [5.044, -1.651, 18.415], [2.938, -6.679, 18.401], [8.365, -2.64, 18.43], [6.253, -7.696, 18.415], [0.446, -3.93, 19.148], [9.181, -0.939, 19.156], [7.05, -5.967, 19.099], [3.734, -4.961, 19.1], [3.12, -1.953, 19.158], [1.018, -6.98, 19.078], [6.441, -2.94, 19.138], [4.335, -7.999, 19.073], [7.859, -4.248, 19.81], [7.268, -1.228, 19.835], [5.126, -6.276, 19.773], [1.832, -5.266, 19.804], [1.237, -2.237, 19.953], [-0.875, -7.271, 19.816], [4.521, -3.26, 19.857], [2.416, -8.305, 19.745], [0.602, -3.875, 21.196], [9.382, -0.888, 21.222], [7.236, -5.905, 21.127], [3.844, -4.989, 21.134], [3.178, -1.955, 21.256], [1.213, -7.027, 21.068], [6.501, -2.849, 21.182], [4.486, -7.965, 21.072]]}, "structure_relaxed_in_r2scan": {"lattice_angstrom": [[-1.553, -8.069, 0.0], [9.318, 0.0, 0.0], [-1.814, -0.267, 36.615]], "species": ["Hf", "Hf", "Hf", "Hf", "Hf", "Hf", "Hf", "Hf", "H", "H", "H", "H", "H", "H", "H", "H", "H", "H", "H", "H", "H", "H", "H", "H", "Hf", "Hf", "Hf", "Hf", "Hf", "Hf", "N", "N", "N", "N", "N", "N", "N", "N", "N", "Al", "Al", "Al", "Al", "Al", "Al", "Al", "Al", "Al", "N", "N", "N", "N", "N", "N", "N", "N", "N", "Al", "Al", "Al", "Al", "Al", "Al", "Al", "Al", "Al", "N", "N", "N", "N", "N", "N", "N", "N", "N", "Al", "Al", "Al", "Al", "Al", "Al", "Al", "Al", "Al", "N", "N", "N", "N", "N", "N", "N", "N", "N", "Al", "Al", "Al", "Al", "Al", "Al", "Al", "Al", "Al", "N", "N", "N", "N", "N", "N", "N", "N", "N", "Al", "Al", "Al", "Al", "Al", "Al", "Al", "Al", "Al", "N", "N", "N", "N", "N", "N", "N", "N", "N", "Al", "Al", "Al", "Al", "Al", "Al", "Al", "Al", "Al", "N", "N", "N", "N", "N", "N", "N", "N", "N", "Al", "Al", "Al", "Al", "Al", "Al", "Al", "Al", "Al", "N", "N", "N", "N", "N", "N", "N", "N", "N", "Al", "Al", "Al", "Al", "Al", "Al", "Al", "Al", "Al", "N", "N", "N", "N", "N", "N", "N", "N", "N", "Al", "Al", "Al", "Al", "Al", "Al", "Al", "Al", "Al", "H", "H", "H", "H", "H", "H", "H", "H", "H", "H", "H", "H", "H", "H", "H", "H", "Hf", "Hf", "Hf", "Hf", "Hf", "Hf", "Hf", "Hf", "H", "H", "H", "H", "H", "H", "H", "H", "H", "H", "H", "H", "H", "H", "H", "H", "Hf", "Hf", "Hf", "Hf", "Hf", "Hf", "Hf", "Hf", "H", "H", "H", "H", "H", "H", "H", "H", "H", "H", "H", "H", "H", "H", "H", "H", "Hf", "Hf", "Hf", "Hf", "Hf", "Hf", "Hf", "Hf", "H", "H", "H", "H", "H", "H", "H", "H", "H", "H", "H", "H", "H", "H", "H", "H"], "cartesian_positions_angstrom": [[6.931, -5.885, -14.728], [5.867, 0.08, -14.79], [0.35, -3.793, -14.745], [1.111, -6.946, -14.773], [3.602, -5.01, -14.771], [6.34, -2.914, -14.658], [-0.211, -0.748, -14.613], [3.056, -1.947, -14.418], [7.209, -1.201, -14.027], [5.038, -6.246, -14.204], [7.777, -4.192, -13.988], [1.705, -5.1, -14.071], [-0.733, -7.172, -14.017], [1.118, -2.138, -13.985], [4.493, -3.378, -13.926], [2.963, -0.098, -13.195], [0.078, -3.409, -12.76], [6.079, 0.028, -12.868], [7.637, -6.118, -12.604], [-0.104, -0.506, -12.662], [6.358, -3.021, -12.614], [3.136, -2.766, -12.452], [1.419, -6.106, -12.344], [4.63, -6.041, -12.156], [1.727, -4.225, -12.038], [6.16, -7.235, -12.018], [-0.139, -7.251, -12.072], [2.995, -7.143, -12.098], [7.781, -4.283, -11.967], [4.739, -4.103, -12.008], [1.535, -7.995, -10.396], [-0.028, -5.352, -10.305], [6.234, -5.352, -10.323], [3.103, -5.334, -10.297], [4.645, -8.014, -10.328], [7.74, -8.005, -10.305], [7.782, -2.789, -10.212], [1.567, -2.792, -10.217], [4.682, -2.775, -10.184], [7.752, -0.971, -9.743], [1.548, -0.97, -9.775], [4.651, -0.948, -9.777], [1.532, -6.236, -9.652], [4.648, -6.24, -9.65], [7.76, -6.249, -9.606], [0.018, -3.568, -9.577], [3.118, -3.557, -9.561], [6.231, -3.56, -9.555], [1.552, -0.899, -7.835], [7.757, -0.905, -7.814], [4.649, -0.893, -7.832], [1.546, -6.266, -7.772], [4.659, -6.26, -7.77], [7.76, -6.265, -7.74], [0.003, -3.594, -7.7], [3.108, -3.591, -7.694], [6.216, -3.597, -7.692], [6.204, -0.007, -7.215], [9.315, -0.014, -7.209], [3.101, -0.008, -7.211], [4.66, -2.672, -7.163], [1.554, -2.676, -7.161], [7.769, -2.682, -7.153], [3.103, -5.382, -7.146], [-0.0, -5.38, -7.136], [6.206, -5.383, -7.13], [-0.0, -5.384, -5.254], [3.103, -5.385, -5.261], [1.552, -2.68, -5.266], [-0.001, -0.005, -5.298], [6.208, -5.385, -5.251], [4.659, -2.679, -5.267], [1.55, -8.071, -5.3], [7.765, -2.683, -5.262], [4.656, -8.071, -5.301], [7.764, -6.285, -4.675], [1.552, -6.284, -4.674], [0.001, -3.581, -4.675], [7.762, -0.892, -4.682], [4.655, -6.285, -4.673], [3.106, -3.582, -4.68], [1.551, -0.892, -4.68], [6.21, -3.582, -4.675], [4.657, -0.891, -4.682], [7.765, -6.276, -2.781], [1.553, -6.276, -2.781], [0.0, -3.586, -2.781], [7.765, -0.897, -2.781], [4.659, -6.276, -2.781], [3.106, -3.586, -2.781], [1.553, -0.897, -2.781], [6.212, -3.586, -2.781], [4.659, -0.897, -2.781], [0.0, -5.38, -2.193], [3.106, -5.38, -2.193], [1.553, -2.69, -2.193], [0.0, 0.0, -2.193], [6.212, -5.38, -2.193], [4.659, -2.69, -2.193], [1.553, -8.069, -2.193], [7.765, -2.69, -2.193], [4.659, -8.069, -2.193], [0.0, -5.38, -0.294], [3.106, -5.38, -0.294], [1.553, -2.69, -0.294], [0.0, 0.0, -0.294], [6.212, -5.38, -0.294], [4.659, -2.69, -0.294], [1.553, -8.069, -0.294], [7.765, -2.69, -0.294], [4.659, -8.069, -0.294], [7.765, -6.276, 0.294], [1.553, -6.276, 0.294], [0.0, -3.586, 0.294], [7.765, -0.897, 0.294], [4.659, -6.276, 0.294], [3.106, -3.586, 0.294], [1.553, -0.897, 0.294], [6.212, -3.586, 0.294], [4.659, -0.897, 0.294], [7.765, -6.276, 2.193], [1.553, -6.276, 2.193], [0.0, -3.586, 2.193], [7.765, -0.897, 2.193], [4.659, -6.276, 2.193], [3.106, -3.586, 2.193], [1.553, -0.897, 2.193], [6.212, -3.586, 2.193], [4.659, -0.897, 2.193], [0.0, -5.38, 2.781], [3.106, -5.38, 2.781], [1.553, -2.69, 2.781], [0.0, 0.0, 2.781], [6.212, -5.38, 2.781], [4.659, -2.69, 2.781], [1.553, -8.069, 2.781], [7.765, -2.69, 2.781], [4.659, -8.069, 2.781], [-0.002, -5.379, 4.679], [3.105, -5.378, 4.677], [1.561, -2.686, 4.676], [0.0, -0.002, 4.673], [6.215, -5.386, 4.677], [4.664, -2.687, 4.676], [1.549, -8.067, 4.676], [7.773, -2.691, 4.676], [4.652, -8.072, 4.677], [7.769, -6.285, 5.28], [1.55, -6.276, 5.276], [0.013, -3.584, 5.274], [7.764, -0.895, 5.267], [4.657, -6.278, 5.267], [3.113, -3.583, 5.274], [1.551, -0.895, 5.282], [6.218, -3.589, 5.261], [4.649, -0.895, 5.28], [6.23, -3.597, 7.148], [4.655, -6.28, 7.159], [1.546, -0.892, 7.179], [7.752, -0.896, 7.157], [0.032, -3.577, 7.169], [3.131, -3.582, 7.169], [1.544, -6.268, 7.17], [4.632, -0.893, 7.183], [7.771, -6.296, 7.182], [7.781, -2.691, 7.737], [3.102, -5.377, 7.748], [6.214, -5.39, 7.744], [6.197, -0.006, 7.751], [4.694, -2.694, 7.764], [-0.004, -5.368, 7.77], [1.591, -2.676, 7.782], [1.522, -8.05, 7.797], [-0.014, -0.029, 7.796], [7.804, -2.695, 9.602], [3.107, -5.373, 9.636], [6.16, -0.005, 9.644], [6.206, -5.417, 9.635], [4.758, -2.692, 9.663], [-0.033, -5.343, 9.671], [1.655, -2.675, 9.684], [1.486, -8.012, 9.708], [9.262, -0.063, 9.712], [4.644, -6.288, 10.175], [0.051, -3.529, 10.228], [3.202, -3.596, 10.24], [1.542, -6.201, 10.296], [6.32, -3.634, 10.26], [7.666, -0.947, 10.291], [4.603, -0.889, 10.228], [7.754, -6.312, 10.22], [1.518, -0.902, 10.435], [6.79, -1.518, 11.649], [7.118, -4.168, 11.674], [0.146, -2.707, 11.668], [1.426, -5.312, 11.709], [3.798, -3.696, 11.76], [4.646, -6.285, 11.766], [4.1, -1.131, 11.789], [8.052, -6.489, 11.83], [2.602, -2.2, 12.895], [8.648, -1.077, 12.827], [0.534, -7.164, 12.855], [5.845, -3.076, 13.018], [5.406, -0.09, 12.945], [-0.139, -4.225, 13.041], [6.456, -6.112, 13.027], [3.19, -5.21, 13.024], [0.672, -2.448, 13.486], [3.45, -0.455, 13.488], [-1.408, -7.456, 13.499], [7.226, -4.384, 13.636], [6.806, -1.369, 13.595], [3.923, -3.492, 13.661], [1.326, -5.522, 13.614], [4.6, -6.484, 13.636], [1.494, -0.735, 14.286], [8.128, -2.719, 14.314], [4.8, -1.725, 14.302], [2.025, -3.752, 14.339], [-0.66, -5.761, 14.309], [6.031, -7.756, 14.35], [2.672, -6.84, 14.328], [5.354, -4.74, 14.371], [4.068, -3.398, 15.721], [3.497, -0.392, 15.617], [1.347, -5.426, 15.689], [7.378, -4.401, 15.698], [6.809, -1.374, 15.685], [4.675, -6.425, 15.71], [0.768, -2.394, 15.638], [-1.344, -7.442, 15.62], [2.152, -3.706, 16.386], [1.592, -0.692, 16.351], [-0.554, -5.73, 16.365], [5.474, -4.704, 16.401], [4.883, -1.68, 16.382], [2.752, -6.741, 16.356], [8.198, -2.691, 16.386], [6.077, -7.742, 16.38], [0.254, -4.01, 17.091], [9.01, -0.98, 17.098], [6.872, -6.016, 17.093], [3.55, -5.016, 17.079], [2.973, -1.986, 17.103], [0.838, -7.041, 17.046], [6.282, -2.979, 17.111], [4.157, -8.035, 17.071], [2.275, -3.639, 18.443], [1.694, -0.622, 18.419], [-0.431, -5.641, 18.403], [5.6, -4.624, 18.451], [4.988, -1.611, 18.433], [2.877, -6.656, 18.402], [8.291, -2.621, 18.442], [6.2, -7.668, 18.434], [0.379, -3.916, 19.152], [9.119, -0.924, 19.189], [6.999, -5.936, 19.128], [3.688, -4.929, 19.112], [3.068, -1.933, 19.172], [0.974, -6.959, 19.075], [6.389, -2.898, 19.175], [4.286, -7.955, 19.104], [7.79, -4.21, 19.83], [7.209, -1.186, 19.88], [5.081, -6.231, 19.831], [1.773, -5.244, 19.805], [1.19, -2.232, 19.954], [-0.928, -7.265, 19.818], [4.472, -3.219, 19.876], [2.352, -8.282, 19.779], [0.461, -3.829, 21.181], [9.278, -0.866, 21.24], [7.117, -5.861, 21.171], [3.714, -4.882, 21.138], [3.118, -1.902, 21.254], [1.122, -6.971, 21.059], [6.441, -2.782, 21.229], [4.371, -7.879, 21.107]]}}, {"contact_face": "(101)", "contact_strains_percent": [6.8, -6.6], "area_angstrom2": 66.8, "formula": "H76Al72Hf35N72", "electron_barrier_eV": 1.21, "hole_barrier_eV": 4.4, "interface_energy_J_per_m2": 2.19, "rough_electron_barrier_at_the_opposite_face_eV": 1.97, "k_mesh": [4, 4, 1], "largest_force_eV_per_angstrom": 0.112, "relaxation_settled": true, "thickest_mixed_layer_angstrom": 0.0, "contact_atoms": 111, "contact_atoms_over_3.6_angstrom_from_the_semiconductors": 69, "structure_from_the_learned_potential": {"lattice_angstrom": [[-6.212, 0.0, 0.0], [3.106, -10.759, 0.0], [3.688, -2.509, 36.907]], "species": ["H", "H", "H", "H", "H", "H", "H", "H", "H", "H", "H", "H", "H", "H", "Hf", "Hf", "Hf", "Hf", "Hf", "Hf", "H", "H", "Hf", "H", "H", "N", "N", "N", "N", "N", "N", "N", "N", "Al", "Al", "Al", "Al", "Al", "Al", "Al", "Al", "N", "N", "N", "N", "N", "N", "N", "N", "Al", "Al", "Al", "Al", "Al", "Al", "Al", "Al", "N", "N", "N", "N", "N", "N", "N", "N", "Al", "Al", "Al", "Al", "Al", "Al", "Al", "Al", "N", "N", "N", "N", "N", "N", "N", "N", "Al", "Al", "Al", "Al", "Al", "Al", "Al", "Al", "N", "N", "N", "N", "N", "N", "N", "N", "Al", "Al", "Al", "Al", "Al", "Al", "Al", "Al", "N", "N", "N", "N", "N", "N", "N", "N", "Al", "Al", "Al", "Al", "Al", "Al", "Al", "Al", "N", "N", "N", "N", "N", "N", "N", "N", "Al", "Al", "Al", "Al", "Al", "Al", "Al", "Al", "N", "N", "N", "N", "N", "N", "N", "N", "Al", "Al", "Al", "Al", "Al", "Al", "Al", "Al", "N", "N", "N", "N", "N", "N", "N", "N", "Al", "Al", "Al", "Al", "Al", "Al", "Al", "Al", "H", "H", "H", "H", "H", "H", "H", "H", "H", "H", "H", "H", "H", "H", "H", "H", "H", "Hf", "Hf", "Hf", "Hf", "Hf", "Hf", "Hf", "H", "H", "H", "H", "H", "H", "H", "H", "H", "H", "H", "H", "H", "Hf", "Hf", "Hf", "Hf", "Hf", "Hf", "Hf", "H", "H", "H", "H", "H", "H", "H", "H", "H", "H", "H", "H", "H", "H", "Hf", "Hf", "Hf", "Hf", "Hf", "Hf", "Hf", "H", "H", "H", "H", "H", "H", "H", "H", "H", "H", "H", "H", "H", "H", "Hf", "Hf", "Hf", "Hf", "Hf", "Hf", "Hf"], "cartesian_positions_angstrom": [[-4.874, -2.256, -14.473], [1.333, -8.411, -14.493], [-1.779, -6.879, -14.442], [1.31, -5.338, -14.411], [-1.784, -3.786, -14.406], [-1.763, -0.722, -14.351], [-1.761, -9.946, -14.294], [-0.75, -8.455, -13.078], [-0.771, -2.22, -13.062], [-0.832, -5.347, -13.055], [2.417, -10.01, -13.037], [-3.811, -0.69, -13.034], [-3.882, -3.856, -13.048], [-3.887, -6.802, -13.06], [-4.987, -2.304, -12.406], [1.253, -8.368, -12.43], [-1.948, -6.955, -12.423], [1.137, -5.322, -12.337], [-1.935, -3.786, -12.368], [-1.832, -0.7, -12.293], [-3.062, -2.226, -12.16], [-3.033, -8.527, -12.199], [-1.692, -9.974, -12.129], [0.03, -6.915, -12.079], [0.014, -3.76, -12.012], [-3.047, -5.376, -10.513], [-3.126, -0.005, -10.372], [-0.022, -0.005, -10.378], [-1.578, -8.085, -10.352], [-1.588, -2.679, -10.328], [0.116, -5.372, -10.236], [-4.702, -2.658, -10.254], [1.512, -8.098, -10.262], [-3.153, -3.571, -9.689], [-3.152, -8.961, -9.676], [-1.472, -6.261, -9.682], [-0.011, -3.579, -9.673], [-0.021, -8.966, -9.656], [1.615, -6.319, -9.65], [-4.674, -0.906, -9.64], [-1.56, -0.912, -9.592], [-3.114, -3.601, -7.814], [-1.543, -6.275, -7.817], [-3.109, -8.977, -7.798], [1.593, -6.282, -7.786], [-0.013, -8.971, -7.786], [-4.664, -0.885, -7.779], [-0.016, -3.579, -7.784], [-1.561, -0.892, -7.761], [0.02, -5.376, -7.185], [-4.669, -2.694, -7.173], [-1.562, -8.07, -7.172], [1.553, -8.077, -7.168], [-3.088, -5.381, -7.16], [-1.563, -2.704, -7.158], [-3.106, -10.752, -7.144], [-0.013, -10.751, -7.141], [-1.556, -8.067, -5.291], [-3.098, -5.38, -5.286], [-4.659, -2.692, -5.291], [1.551, -8.072, -5.288], [0.005, -5.385, -5.298], [-1.559, -2.692, -5.282], [-3.109, 0.0, -5.273], [-0.002, 0.0, -5.274], [-3.107, -8.963, -4.667], [1.557, -6.277, -4.674], [-0.001, -3.591, -4.675], [-0.003, -8.963, -4.668], [-1.547, -6.276, -4.67], [-3.109, -3.588, -4.667], [-4.661, -0.901, -4.666], [-1.556, -0.899, -4.665], [-3.106, -8.966, -2.781], [1.553, -6.276, -2.781], [0.0, -3.586, -2.781], [0.0, -8.966, -2.781], [-1.553, -6.276, -2.781], [-3.106, -3.586, -2.781], [-4.659, -0.897, -2.781], [-1.553, -0.897, -2.781], [-1.553, -8.069, -2.193], [-3.106, -5.38, -2.193], [-4.659, -2.69, -2.193], [1.553, -8.069, -2.193], [0.0, -5.38, -2.193], [-1.553, -2.69, -2.193], [-3.106, 0.0, -2.193], [0.0, 0.0, -2.193], [-1.553, -8.069, -0.294], [-3.106, -5.38, -0.294], [-4.659, -2.69, -0.294], [1.553, -8.069, -0.294], [0.0, -5.38, -0.294], [-1.553, -2.69, -0.294], [-3.106, 0.0, -0.294], [0.0, 0.0, -0.294], [-3.106, -8.966, 0.294], [1.553, -6.276, 0.294], [0.0, -3.586, 0.294], [0.0, -8.966, 0.294], [-1.553, -6.276, 0.294], [-3.106, -3.586, 0.294], [-4.659, -0.897, 0.294], [-1.553, -0.897, 0.294], [-3.106, -8.966, 2.193], [1.553, -6.276, 2.193], [0.0, -3.586, 2.193], [0.0, -8.966, 2.193], [-1.553, -6.276, 2.193], [-3.106, -3.586, 2.193], [-4.659, -0.897, 2.193], [-1.553, -0.897, 2.193], [-1.553, -8.069, 2.781], [-3.106, -5.38, 2.781], [-4.659, -2.69, 2.781], [1.553, -8.069, 2.781], [0.0, -5.38, 2.781], [-1.553, -2.69, 2.781], [-3.106, 0.0, 2.781], [0.0, 0.0, 2.781], [-1.552, -8.068, 4.692], [-3.108, -5.38, 4.697], [-4.657, -2.689, 4.693], [1.556, -8.067, 4.698], [-0.003, -5.38, 4.695], [-1.549, -2.692, 4.693], [-3.109, 0.001, 4.696], [-0.004, 0.004, 4.69], [-3.102, -8.964, 5.259], [1.549, -6.274, 5.259], [0.005, -3.587, 5.258], [0.001, -8.962, 5.253], [-1.555, -6.278, 5.257], [-3.103, -3.585, 5.253], [-4.667, -0.895, 5.252], [-1.554, -0.898, 5.251], [-1.559, -0.901, 7.17], [0.007, -8.956, 7.176], [-3.096, -3.586, 7.176], [-4.679, -0.89, 7.172], [-1.559, -6.279, 7.186], [0.018, -3.587, 7.185], [1.54, -6.269, 7.189], [-3.093, -8.962, 7.189], [-3.118, 0.002, 7.693], [-3.112, -5.378, 7.718], [1.564, -8.065, 7.72], [-1.539, -2.694, 7.717], [-4.64, -2.678, 7.722], [3.085, -10.755, 7.731], [-0.018, -5.376, 7.735], [-1.54, -8.067, 7.738], [-3.136, -0.002, 9.598], [1.585, -8.059, 9.652], [-3.135, -5.384, 9.655], [-1.513, -2.712, 9.651], [-4.6, -2.657, 9.664], [3.038, -10.752, 9.687], [-0.053, -5.372, 9.692], [-1.504, -8.075, 9.713], [1.512, -6.274, 10.16], [0.067, -9.0, 10.177], [-1.624, -0.925, 10.166], [-4.688, -0.853, 10.171], [0.057, -3.566, 10.18], [-3.064, -3.596, 10.189], [-3.088, -8.955, 10.211], [-1.604, -6.277, 10.236], [0.649, -9.43, 11.706], [-2.181, -1.294, 11.724], [0.529, -3.436, 11.77], [1.329, -6.273, 11.788], [-4.802, -0.396, 11.772], [-2.864, -3.746, 11.9], [-2.925, -8.919, 11.926], [-2.265, -6.366, 12.002], [-0.362, -7.658, 12.631], [-0.522, -5.138, 12.627], [-0.217, -1.69, 12.848], [1.921, -7.805, 13.047], [-1.185, -0.012, 13.067], [-1.178, -9.433, 13.092], [-4.31, -4.76, 13.102], [-1.195, -3.271, 13.104], [-4.206, -1.767, 13.118], [-2.302, -7.836, 13.511], [-2.297, -4.826, 13.511], [0.755, -6.298, 13.626], [0.743, -9.29, 13.642], [-5.4, -0.224, 13.63], [-2.195, -1.653, 13.639], [0.746, -3.218, 13.677], [-3.442, -6.322, 14.307], [-3.412, -0.158, 14.326], [-3.373, -3.249, 14.315], [-3.414, -9.341, 14.316], [-0.408, -7.813, 14.469], [-0.379, -4.78, 14.46], [-5.566, -0.131, 15.698], [0.654, -3.226, 15.736], [0.633, -6.293, 15.731], [0.639, -9.359, 15.727], [-2.44, -1.689, 15.701], [-2.452, -4.768, 15.633], [-2.46, -7.832, 15.633], [-3.601, -0.154, 16.37], [-3.589, -3.231, 16.365], [-3.606, -6.295, 16.352], [2.602, -9.354, 16.36], [-0.479, -1.674, 16.357], [-0.508, -4.756, 16.399], [-0.517, -7.829, 16.403], [-1.636, -0.146, 17.059], [-1.636, -3.21, 17.063], [-1.665, -6.292, 17.057], [-1.653, -9.373, 17.054], [-4.736, -1.693, 17.07], [-4.748, -4.764, 17.071], [1.452, -7.824, 17.07], [-3.792, -0.154, 18.404], [-3.784, -3.222, 18.405], [-3.793, -6.295, 18.397], [2.414, -9.369, 18.397], [-0.682, -1.684, 18.402], [-0.685, -4.756, 18.432], [-0.688, -7.834, 18.432], [-1.838, -0.151, 19.088], [-1.83, -3.217, 19.102], [-1.84, -6.295, 19.089], [-1.842, -9.376, 19.081], [-4.935, -1.691, 19.101], [1.275, -4.757, 19.097], [1.274, -7.832, 19.094], [-6.089, -0.156, 19.764], [0.126, -3.222, 19.794], [0.125, -6.294, 19.778], [0.12, -9.378, 19.766], [-2.98, -1.687, 19.792], [-2.977, -4.76, 19.774], [-2.981, -7.838, 19.772], [-2.02, -0.166, 21.124], [-1.991, -3.23, 21.141], [-2.021, -6.302, 21.113], [-2.028, -9.38, 21.107], [-5.098, -1.693, 21.134], [1.085, -4.758, 21.129], [1.088, -7.838, 21.124], [-0.071, -0.168, 21.789], [-0.04, -3.207, 21.836], [-0.062, -6.309, 21.799], [-0.067, -9.374, 21.785], [-3.133, -1.715, 21.839], [-3.169, -4.766, 21.798], [-3.165, -7.838, 21.806]]}, "structure_relaxed_in_r2scan": {"lattice_angstrom": [[-6.212, 0.0, 0.0], [3.106, -10.759, 0.0], [3.45, -2.625, 36.989]], "species": ["H", "H", "H", "H", "H", "H", "H", "H", "H", "H", "H", "H", "H", "H", "Hf", "Hf", "Hf", "Hf", "Hf", "Hf", "H", "H", "Hf", "H", "H", "N", "N", "N", "N", "N", "N", "N", "N", "Al", "Al", "Al", "Al", "Al", "Al", "Al", "Al", "N", "N", "N", "N", "N", "N", "N", "N", "Al", "Al", "Al", "Al", "Al", "Al", "Al", "Al", "N", "N", "N", "N", "N", "N", "N", "N", "Al", "Al", "Al", "Al", "Al", "Al", "Al", "Al", "N", "N", "N", "N", "N", "N", "N", "N", "Al", "Al", "Al", "Al", "Al", "Al", "Al", "Al", "N", "N", "N", "N", "N", "N", "N", "N", "Al", "Al", "Al", "Al", "Al", "Al", "Al", "Al", "N", "N", "N", "N", "N", "N", "N", "N", "Al", "Al", "Al", "Al", "Al", "Al", "Al", "Al", "N", "N", "N", "N", "N", "N", "N", "N", "Al", "Al", "Al", "Al", "Al", "Al", "Al", "Al", "N", "N", "N", "N", "N", "N", "N", "N", "Al", "Al", "Al", "Al", "Al", "Al", "Al", "Al", "N", "N", "N", "N", "N", "N", "N", "N", "Al", "Al", "Al", "Al", "Al", "Al", "Al", "Al", "H", "H", "H", "H", "H", "H", "H", "H", "H", "H", "H", "H", "H", "H", "H", "H", "H", "Hf", "Hf", "Hf", "Hf", "Hf", "Hf", "Hf", "H", "H", "H", "H", "H", "H", "H", "H", "H", "H", "H", "H", "H", "Hf", "Hf", "Hf", "Hf", "Hf", "Hf", "Hf", "H", "H", "H", "H", "H", "H", "H", "H", "H", "H", "H", "H", "H", "H", "Hf", "Hf", "Hf", "Hf", "Hf", "Hf", "Hf", "H", "H", "H", "H", "H", "H", "H", "H", "H", "H", "H", "H", "H", "H", "Hf", "Hf", "Hf", "Hf", "Hf", "Hf", "Hf"], "cartesian_positions_angstrom": [[-4.791, -2.171, -14.444], [1.419, -8.336, -14.486], [-1.698, -6.794, -14.413], [1.404, -5.242, -14.427], [-1.701, -3.708, -14.401], [-1.673, -0.624, -14.357], [-1.673, -9.89, -14.302], [-0.748, -8.412, -13.073], [-0.751, -2.088, -13.03], [-0.831, -5.27, -13.017], [2.482, -9.919, -13.012], [-3.788, -0.617, -13.027], [-3.823, -3.828, -13.028], [-3.84, -6.695, -13.054], [-4.935, -2.279, -12.389], [1.259, -8.27, -12.467], [-1.95, -6.918, -12.391], [1.066, -5.277, -12.339], [-1.901, -3.631, -12.367], [-1.919, -0.519, -12.275], [-3.06, -2.145, -11.991], [-3.079, -8.411, -12.018], [-1.789, -9.94, -12.144], [0.001, -6.872, -11.978], [0.017, -3.679, -11.92], [-3.025, -5.378, -10.479], [-3.115, -0.017, -10.287], [-0.032, 0.019, -10.318], [-1.581, -8.077, -10.281], [-1.582, -2.688, -10.243], [0.124, -5.359, -10.161], [-4.711, -2.646, -10.206], [1.501, -8.09, -10.215], [-3.157, -3.575, -9.699], [-3.166, -8.944, -9.669], [-1.459, -6.251, -9.666], [-0.011, -3.575, -9.665], [-0.018, -8.969, -9.673], [1.627, -6.313, -9.666], [-4.675, -0.891, -9.649], [-1.554, -0.917, -9.577], [-3.12, -3.603, -7.781], [-1.543, -6.272, -7.774], [-3.11, -8.97, -7.757], [1.602, -6.284, -7.755], [-0.017, -8.973, -7.756], [-4.668, -0.884, -7.748], [-0.011, -3.58, -7.74], [-1.558, -0.898, -7.718], [0.028, -5.379, -7.201], [-4.669, -2.69, -7.183], [-1.56, -8.068, -7.179], [1.547, -8.076, -7.18], [-3.087, -5.38, -7.159], [-1.564, -2.709, -7.169], [-3.106, -10.75, -7.152], [-0.013, -10.75, -7.156], [-1.558, -8.066, -5.271], [-3.098, -5.378, -5.261], [-4.658, -2.688, -5.273], [1.551, -8.072, -5.272], [0.009, -5.382, -5.282], [-1.559, -2.691, -5.267], [-3.11, 0.001, -5.26], [-0.002, 0.0, -5.259], [-3.108, -8.964, -4.682], [1.556, -6.279, -4.688], [-0.0, -3.589, -4.692], [-0.003, -8.963, -4.684], [-1.543, -6.275, -4.685], [-3.108, -3.586, -4.679], [-4.661, -0.899, -4.68], [-1.556, -0.898, -4.681], [-3.106, -8.966, -2.781], [1.553, -6.276, -2.781], [0.0, -3.586, -2.781], [0.0, -8.966, -2.781], [-1.553, -6.276, -2.781], [-3.106, -3.586, -2.781], [-4.659, -0.897, -2.781], [-1.553, -0.897, -2.781], [-1.553, -8.069, -2.193], [-3.106, -5.38, -2.193], [-4.659, -2.69, -2.193], [1.553, -8.069, -2.193], [0.0, -5.38, -2.193], [-1.553, -2.69, -2.193], [-3.106, 0.0, -2.193], [0.0, 0.0, -2.193], [-1.553, -8.069, -0.294], [-3.106, -5.38, -0.294], [-4.659, -2.69, -0.294], [1.553, -8.069, -0.294], [0.0, -5.38, -0.294], [-1.553, -2.69, -0.294], [-3.106, 0.0, -0.294], [0.0, 0.0, -0.294], [-3.106, -8.966, 0.294], [1.553, -6.276, 0.294], [0.0, -3.586, 0.294], [0.0, -8.966, 0.294], [-1.553, -6.276, 0.294], [-3.106, -3.586, 0.294], [-4.659, -0.897, 0.294], [-1.553, -0.897, 0.294], [-3.106, -8.966, 2.193], [1.553, -6.276, 2.193], [0.0, -3.586, 2.193], [0.0, -8.966, 2.193], [-1.553, -6.276, 2.193], [-3.106, -3.586, 2.193], [-4.659, -0.897, 2.193], [-1.553, -0.897, 2.193], [-1.553, -8.069, 2.781], [-3.106, -5.38, 2.781], [-4.659, -2.69, 2.781], [1.553, -8.069, 2.781], [0.0, -5.38, 2.781], [-1.553, -2.69, 2.781], [-3.106, 0.0, 2.781], [0.0, 0.0, 2.781], [-1.551, -8.068, 4.682], [-3.11, -5.38, 4.686], [-4.655, -2.689, 4.683], [1.558, -8.067, 4.688], [-0.004, -5.378, 4.683], [-1.548, -2.692, 4.684], [-3.11, 0.0, 4.685], [-0.003, 0.003, 4.682], [-3.099, -8.965, 5.274], [1.545, -6.274, 5.271], [0.008, -3.588, 5.271], [0.002, -8.964, 5.265], [-1.555, -6.278, 5.268], [-3.102, -3.587, 5.267], [-4.667, -0.896, 5.267], [-1.554, -0.897, 5.262], [-1.562, -0.899, 7.16], [0.01, -8.963, 7.165], [-3.094, -3.59, 7.17], [-4.681, -0.892, 7.17], [-1.563, -6.284, 7.171], [0.022, -3.589, 7.178], [1.532, -6.274, 7.176], [-3.088, -8.961, 7.184], [-3.119, -0.0, 7.734], [-3.116, -5.388, 7.746], [1.564, -8.069, 7.752], [-1.534, -2.693, 7.742], [-4.636, -2.68, 7.76], [3.081, -10.756, 7.767], [-0.027, -5.379, 7.771], [-1.528, -8.066, 7.784], [-3.139, -0.004, 9.613], [1.589, -8.06, 9.649], [-3.148, -5.396, 9.638], [-1.5, -2.711, 9.635], [-4.592, -2.661, 9.676], [3.029, -10.754, 9.684], [-0.066, -5.372, 9.69], [-1.487, -8.065, 9.712], [1.502, -6.278, 10.196], [0.078, -9.002, 10.25], [-1.631, -0.936, 10.24], [-4.692, -0.851, 10.237], [0.057, -3.572, 10.24], [-3.043, -3.613, 10.223], [-3.074, -8.947, 10.255], [-1.624, -6.273, 10.345], [0.664, -9.412, 11.743], [-2.174, -1.369, 11.75], [0.504, -3.447, 11.799], [1.262, -6.299, 11.786], [-4.86, -0.378, 11.789], [-2.667, -3.928, 11.808], [-2.852, -8.867, 11.89], [-2.408, -6.407, 12.039], [-0.428, -7.647, 12.62], [-0.586, -5.212, 12.591], [-0.197, -1.691, 12.912], [1.899, -7.839, 13.074], [-1.139, -0.012, 13.113], [-1.156, -9.465, 13.165], [-4.316, -4.781, 13.128], [-1.19, -3.266, 13.188], [-4.161, -1.788, 13.141], [-2.316, -7.861, 13.514], [-2.294, -4.82, 13.53], [0.714, -6.319, 13.645], [0.751, -9.339, 13.727], [-5.344, -0.262, 13.714], [-2.15, -1.639, 13.73], [0.751, -3.214, 13.737], [-3.442, -6.334, 14.356], [-3.399, -0.17, 14.431], [-3.366, -3.258, 14.39], [-3.403, -9.36, 14.397], [-0.439, -7.812, 14.511], [-0.405, -4.806, 14.49], [-5.493, -0.15, 15.764], [0.704, -3.26, 15.776], [0.66, -6.316, 15.735], [0.681, -9.376, 15.777], [-2.392, -1.711, 15.774], [-2.411, -4.801, 15.69], [-2.419, -7.848, 15.68], [-3.534, -0.171, 16.479], [-3.532, -3.261, 16.441], [-3.578, -6.318, 16.395], [2.653, -9.37, 16.437], [-0.417, -1.698, 16.437], [-0.474, -4.779, 16.448], [-0.483, -7.852, 16.453], [-1.593, -0.164, 17.142], [-1.608, -3.238, 17.133], [-1.647, -6.314, 17.105], [-1.622, -9.396, 17.118], [-4.7, -1.716, 17.14], [-4.733, -4.789, 17.129], [1.465, -7.842, 17.13], [-3.804, -0.179, 18.501], [-3.787, -3.256, 18.483], [-3.814, -6.326, 18.454], [2.396, -9.395, 18.475], [-0.689, -1.714, 18.493], [-0.705, -4.786, 18.488], [-0.705, -7.86, 18.489], [-1.86, -0.179, 19.183], [-1.857, -3.243, 19.187], [-1.869, -6.33, 19.144], [-1.873, -9.402, 19.148], [-4.96, -1.716, 19.189], [1.249, -4.789, 19.163], [1.242, -7.862, 19.173], [-6.127, -0.18, 19.844], [0.089, -3.26, 19.874], [0.068, -6.318, 19.843], [0.067, -9.404, 19.848], [-3.029, -1.714, 19.884], [-3.026, -4.792, 19.85], [-3.029, -7.861, 19.846], [-2.148, -0.193, 21.218], [-2.106, -3.268, 21.218], [-2.134, -6.335, 21.179], [-2.14, -9.414, 21.172], [-5.198, -1.727, 21.205], [0.978, -4.793, 21.204], [0.97, -7.87, 21.195], [-0.206, -0.204, 21.852], [-0.165, -3.254, 21.906], [-0.189, -6.34, 21.859], [-0.199, -9.403, 21.864], [-3.266, -1.744, 21.922], [-3.292, -4.796, 21.872], [-3.293, -7.874, 21.868]]}}, {"contact_face": "(100)", "contact_strains_percent": [1.5, -3.4], "area_angstrom2": 58.5, "formula": "H61Al63Hf29N63", "electron_barrier_eV": 1.34, "hole_barrier_eV": 4.27, "interface_energy_J_per_m2": 2.12, "rough_electron_barrier_at_the_opposite_face_eV": 2.48, "k_mesh": [6, 4, 1], "largest_force_eV_per_angstrom": 0.15, "relaxation_settled": true, "thickest_mixed_layer_angstrom": 0.0, "contact_atoms": 90, "contact_atoms_over_3.6_angstrom_from_the_semiconductors": 61, "structure_from_the_learned_potential": {"lattice_angstrom": [[0.0, 5.38, 0.0], [-10.871, -2.69, 0.0], [-1.409, 0.345, 36.298]], "species": ["H", "H", "Hf", "H", "Hf", "H", "H", "Hf", "Hf", "H", "H", "H", "H", "H", "H", "H", "H", "Hf", "H", "H", "H", "Hf", "Hf", "Hf", "N", "N", "N", "N", "N", "N", "N", "Al", "Al", "Al", "Al", "Al", "Al", "Al", "N", "N", "N", "N", "N", "N", "N", "Al", "Al", "Al", "Al", "Al", "Al", "Al", "N", "N", "N", "N", "N", "N", "N", "Al", "Al", "Al", "Al", "Al", "Al", "Al", "N", "N", "N", "N", "N", "N", "N", "Al", "Al", "Al", "Al", "Al", "Al", "Al", "N", "N", "N", "N", "N", "N", "N", "Al", "Al", "Al", "Al", "Al", "Al", "Al", "N", "N", "N", "N", "N", "N", "N", "Al", "Al", "Al", "Al", "Al", "Al", "Al", "N", "N", "N", "N", "N", "N", "N", "Al", "Al", "Al", "Al", "Al", "Al", "Al", "N", "N", "N", "N", "N", "N", "N", "Al", "Al", "Al", "Al", "Al", "Al", "Al", "N", "N", "N", "N", "N", "N", "N", "Al", "Al", "Al", "Al", "Al", "Al", "Al", "H", "H", "H", "H", "H", "H", "H", "Hf", "Hf", "Hf", "Hf", "Hf", "H", "H", "H", "H", "H", "H", "H", "H", "H", "H", "Hf", "Hf", "Hf", "Hf", "H", "H", "H", "H", "H", "H", "H", "H", "Hf", "Hf", "Hf", "Hf", "H", "H", "H", "H", "H", "H", "H", "H", "Hf", "Hf", "Hf", "Hf", "H", "H", "H", "H", "H", "H", "H", "H", "Hf", "Hf", "Hf", "Hf", "H", "H", "H", "H"], "cartesian_positions_angstrom": [[-0.83, 1.684, -14.142], [-2.302, 3.378, -14.145], [-7.004, 1.158, -14.11], [-3.62, -0.24, -14.05], [-4.311, 3.254, -14.095], [-9.032, 0.991, -14.031], [-6.333, 3.068, -14.065], [-1.583, -0.155, -14.076], [-9.67, -0.904, -14.044], [-4.954, 1.334, -14.036], [-7.651, -0.759, -14.003], [-10.393, 2.59, -13.978], [-6.284, 0.246, -12.641], [-2.372, 0.725, -12.53], [-7.692, 1.906, -12.498], [-3.565, 2.452, -12.498], [-10.437, -0.054, -12.461], [-1.572, 2.539, -12.483], [-8.933, -1.73, -12.43], [-0.866, 4.406, -12.444], [-4.884, 4.158, -12.422], [-6.857, -1.648, -12.152], [-9.687, 1.778, -12.078], [-4.493, 0.774, -11.929], [-6.165, -0.122, -10.38], [-1.558, 2.672, -10.358], [-10.754, 2.706, -10.322], [-7.775, 2.788, -10.303], [-3.207, -0.025, -10.306], [-4.714, 2.47, -10.306], [-9.288, 0.221, -10.252], [-1.539, 4.519, -9.801], [-10.803, -0.844, -9.751], [-6.28, 1.716, -9.668], [-4.653, -1.077, -9.667], [-7.822, -0.791, -9.628], [-3.082, 1.752, -9.632], [-9.281, 1.899, -9.456], [-1.546, 4.496, -7.868], [-10.858, -0.876, -7.831], [-6.24, 1.762, -7.787], [-4.667, -0.95, -7.792], [-7.772, -0.882, -7.765], [-3.094, 1.784, -7.775], [-9.308, 1.832, -7.648], [-1.538, 2.709, -7.204], [-3.103, -0.027, -7.201], [-0.032, 0.034, -7.168], [-6.204, -0.022, -7.156], [-4.664, 2.652, -7.165], [-9.329, 0.007, -7.139], [-7.742, 2.709, -7.112], [-9.321, -0.003, -5.264], [-6.207, -0.005, -5.278], [-7.752, 2.696, -5.248], [-3.107, -0.01, -5.304], [-4.66, 2.678, -5.284], [-0.017, 0.011, -5.281], [-1.55, 2.696, -5.305], [-0.008, 1.798, -4.669], [-7.763, -0.891, -4.66], [-9.325, 1.8, -4.677], [-4.655, -0.905, -4.676], [-6.206, 1.787, -4.662], [-1.558, 4.482, -4.675], [-3.1, 1.786, -4.687], [0.0, 1.793, -2.781], [-7.765, -0.897, -2.781], [-9.318, 1.793, -2.781], [-4.659, -0.897, -2.781], [-6.212, 1.793, -2.781], [-1.553, 4.483, -2.781], [-3.106, 1.793, -2.781], [-9.318, 0.0, -2.193], [-6.212, 0.0, -2.193], [-7.765, 2.69, -2.193], [-3.106, 0.0, -2.193], [-4.659, 2.69, -2.193], [0.0, 0.0, -2.193], [-1.553, 2.69, -2.193], [-9.318, 0.0, -0.294], [-6.212, 0.0, -0.294], [-7.765, 2.69, -0.294], [-3.106, 0.0, -0.294], [-4.659, 2.69, -0.294], [0.0, 0.0, -0.294], [-1.553, 2.69, -0.294], [0.0, 1.793, 0.294], [-7.765, -0.897, 0.294], [-9.318, 1.793, 0.294], [-4.659, -0.897, 0.294], [-6.212, 1.793, 0.294], [-1.553, 4.483, 0.294], [-3.106, 1.793, 0.294], [0.0, 1.793, 2.193], [-7.765, -0.897, 2.193], [-9.318, 1.793, 2.193], [-4.659, -0.897, 2.193], [-6.212, 1.793, 2.193], [-1.553, 4.483, 2.193], [-3.106, 1.793, 2.193], [-9.318, 0.0, 2.781], [-6.212, 0.0, 2.781], [-7.765, 2.69, 2.781], [-3.106, 0.0, 2.781], [-4.659, 2.69, 2.781], [0.0, 0.0, 2.781], [-1.553, 2.69, 2.781], [-9.318, -0.003, 4.689], [-6.205, -0.002, 4.708], [-7.763, 2.687, 4.686], [-3.108, 0.007, 4.702], [-4.652, 2.694, 4.712], [-0.006, -0.003, 4.696], [-1.562, 2.692, 4.695], [-0.008, 1.796, 5.241], [-7.766, -0.903, 5.242], [-9.318, 1.793, 5.239], [-4.647, -0.892, 5.272], [-6.212, 1.799, 5.252], [-1.562, 4.482, 5.261], [-3.1, 1.792, 5.278], [-10.879, -0.891, 7.151], [-9.314, 1.793, 7.153], [-7.769, -0.911, 7.16], [-6.217, 1.805, 7.176], [-1.568, 4.484, 7.186], [-4.64, -0.888, 7.225], [-3.094, 1.793, 7.232], [-6.228, 0.006, 7.683], [-0.003, 0.003, 7.68], [-9.325, -0.002, 7.677], [-4.663, 2.684, 7.73], [-7.778, 2.684, 7.723], [-1.53, 2.702, 7.758], [-3.084, 0.007, 7.791], [-10.854, 2.693, 9.57], [-6.261, -0.0, 9.592], [-9.319, -0.007, 9.593], [-4.689, 2.692, 9.676], [-1.479, 2.7, 9.707], [-7.795, 2.674, 9.703], [-3.101, 0.031, 9.825], [-4.732, -0.884, 10.105], [-7.796, -0.894, 10.14], [-9.369, 1.761, 10.16], [-6.235, 1.766, 10.2], [-10.805, -0.948, 10.191], [-3.078, 1.915, 10.236], [-1.41, 4.477, 10.354], [-3.508, 3.49, 11.813], [-9.852, 1.344, 11.762], [-4.991, -0.293, 11.787], [-7.676, -0.584, 11.795], [-6.366, 1.73, 11.842], [-10.122, -1.465, 11.833], [-2.331, 1.706, 11.889], [-3.099, -0.049, 12.303], [-0.069, 4.759, 13.246], [-8.635, -1.022, 13.425], [-5.767, 0.776, 13.462], [-2.986, 2.679, 13.541], [-8.947, 2.38, 13.402], [-0.937, 2.93, 13.569], [-5.012, 2.631, 13.572], [-6.571, -1.063, 13.553], [-10.542, -1.418, 13.703], [-2.12, 4.561, 13.764], [-2.312, 1.997, 15.35], [-10.507, 1.387, 15.187], [-5.064, 0.02, 15.257], [-7.803, 3.447, 15.135], [-3.005, 0.125, 15.319], [-0.309, 2.167, 15.283], [-5.753, 3.516, 15.189], [-8.453, 1.528, 15.16], [-3.712, 3.606, 15.289], [-0.974, 0.269, 15.277], [-6.444, 1.643, 15.189], [-9.144, -0.347, 15.248], [-2.298, 4.711, 17.042], [-10.469, -1.335, 17.015], [-5.046, 2.723, 16.977], [-7.781, 0.712, 16.943], [-3.019, 2.841, 17.034], [-0.28, 4.857, 16.993], [-5.756, 0.849, 16.975], [-8.45, -1.177, 16.962], [-3.729, 0.969, 17.025], [-0.985, 2.984, 17.038], [-6.436, -1.038, 16.953], [-9.129, 2.309, 16.956], [-2.295, 2.034, 18.753], [-10.467, 1.36, 18.755], [-5.044, 0.046, 18.723], [-7.76, 3.397, 18.713], [-3.005, 0.164, 18.748], [-0.274, 2.165, 18.757], [-5.74, 3.545, 18.709], [-8.447, 1.514, 18.706], [-3.716, 3.675, 18.746], [-0.967, 0.282, 18.762], [-6.421, 1.661, 18.723], [-9.122, -0.374, 18.719], [-2.29, 4.734, 20.465], [-10.444, -1.343, 20.477], [-5.031, 2.745, 20.446], [-7.73, 0.703, 20.426], [-2.995, 2.864, 20.453], [-0.27, 4.847, 20.525], [-5.715, 0.866, 20.494], [-8.43, -1.175, 20.48], [-3.696, 0.992, 20.461], [-0.963, 2.97, 20.494], [-6.41, -1.012, 20.44], [-9.124, 2.323, 20.439]]}, "structure_relaxed_in_r2scan": {"lattice_angstrom": [[0.0, 5.38, 0.0], [-10.871, -2.69, 0.0], [-1.264, 0.049, 36.293]], "species": ["H", "H", "Hf", "H", "Hf", "H", "H", "Hf", "Hf", "H", "H", "H", "H", "H", "H", "H", "H", "Hf", "H", "H", "H", "Hf", "Hf", "Hf", "N", "N", "N", "N", "N", "N", "N", "Al", "Al", "Al", "Al", "Al", "Al", "Al", "N", "N", "N", "N", "N", "N", "N", "Al", "Al", "Al", "Al", "Al", "Al", "Al", "N", "N", "N", "N", "N", "N", "N", "Al", "Al", "Al", "Al", "Al", "Al", "Al", "N", "N", "N", "N", "N", "N", "N", "Al", "Al", "Al", "Al", "Al", "Al", "Al", "N", "N", "N", "N", "N", "N", "N", "Al", "Al", "Al", "Al", "Al", "Al", "Al", "N", "N", "N", "N", "N", "N", "N", "Al", "Al", "Al", "Al", "Al", "Al", "Al", "N", "N", "N", "N", "N", "N", "N", "Al", "Al", "Al", "Al", "Al", "Al", "Al", "N", "N", "N", "N", "N", "N", "N", "Al", "Al", "Al", "Al", "Al", "Al", "Al", "N", "N", "N", "N", "N", "N", "N", "Al", "Al", "Al", "Al", "Al", "Al", "Al", "H", "H", "H", "H", "H", "H", "H", "Hf", "Hf", "Hf", "Hf", "Hf", "H", "H", "H", "H", "H", "H", "H", "H", "H", "H", "Hf", "Hf", "Hf", "Hf", "H", "H", "H", "H", "H", "H", "H", "H", "Hf", "Hf", "Hf", "Hf", "H", "H", "H", "H", "H", "H", "H", "H", "Hf", "Hf", "Hf", "Hf", "H", "H", "H", "H", "H", "H", "H", "H", "Hf", "Hf", "Hf", "Hf", "H", "H", "H", "H"], "cartesian_positions_angstrom": [[-0.945, 1.767, -14.18], [-2.395, 3.437, -14.146], [-7.104, 1.224, -14.061], [-3.728, -0.18, -14.05], [-4.411, 3.325, -14.07], [-9.127, 1.074, -14.04], [-6.431, 3.14, -14.074], [-1.703, -0.081, -14.077], [-9.78, -0.809, -14.031], [-5.062, 1.41, -14.064], [-7.75, -0.678, -14.008], [-10.507, 2.696, -14.065], [-6.404, 0.348, -12.546], [-2.462, 0.769, -12.49], [-7.862, 1.983, -12.479], [-3.654, 2.506, -12.469], [-10.53, 0.064, -12.437], [-1.664, 2.575, -12.475], [-9.046, -1.574, -12.388], [-1.05, 4.472, -12.428], [-4.983, 4.176, -12.39], [-6.976, -1.584, -12.132], [-9.896, 1.972, -12.205], [-4.509, 0.756, -11.998], [-6.172, -0.098, -10.327], [-1.563, 2.67, -10.337], [-10.769, 2.687, -10.292], [-7.748, 2.816, -10.255], [-3.213, -0.01, -10.261], [-4.687, 2.513, -10.23], [-9.284, 0.161, -10.154], [-1.556, 4.52, -9.8], [-10.804, -0.852, -9.756], [-6.257, 1.74, -9.675], [-4.659, -1.055, -9.659], [-7.807, -0.789, -9.575], [-3.096, 1.758, -9.625], [-9.262, 1.869, -9.505], [-1.549, 4.489, -7.84], [-10.871, -0.884, -7.801], [-6.24, 1.763, -7.759], [-4.668, -0.938, -7.756], [-7.761, -0.882, -7.704], [-3.092, 1.785, -7.742], [-9.306, 1.839, -7.656], [-1.54, 2.705, -7.204], [-3.101, -0.025, -7.206], [-0.027, 0.028, -7.185], [-6.198, -0.014, -7.148], [-4.665, 2.655, -7.179], [-9.335, 0.013, -7.168], [-7.746, 2.705, -7.119], [-9.325, 0.001, -5.262], [-6.203, -0.003, -5.255], [-7.755, 2.696, -5.236], [-3.106, -0.008, -5.288], [-4.661, 2.676, -5.272], [-0.015, 0.008, -5.274], [-1.549, 2.7, -5.287], [-0.006, 1.797, -4.685], [-7.767, -0.888, -4.677], [-9.325, 1.799, -4.691], [-4.652, -0.907, -4.688], [-6.207, 1.789, -4.672], [-1.557, 4.485, -4.686], [-3.099, 1.788, -4.7], [0.0, 1.793, -2.781], [-7.765, -0.897, -2.781], [-9.318, 1.793, -2.781], [-4.659, -0.897, -2.781], [-6.212, 1.793, -2.781], [-1.553, 4.483, -2.781], [-3.106, 1.793, -2.781], [-9.318, 0.0, -2.193], [-6.212, 0.0, -2.193], [-7.765, 2.69, -2.193], [-3.106, 0.0, -2.193], [-4.659, 2.69, -2.193], [0.0, 0.0, -2.193], [-1.553, 2.69, -2.193], [-9.318, 0.0, -0.294], [-6.212, 0.0, -0.294], [-7.765, 2.69, -0.294], [-3.106, 0.0, -0.294], [-4.659, 2.69, -0.294], [0.0, 0.0, -0.294], [-1.553, 2.69, -0.294], [0.0, 1.793, 0.294], [-7.765, -0.897, 0.294], [-9.318, 1.793, 0.294], [-4.659, -0.897, 0.294], [-6.212, 1.793, 0.294], [-1.553, 4.483, 0.294], [-3.106, 1.793, 0.294], [0.0, 1.793, 2.193], [-7.765, -0.897, 2.193], [-9.318, 1.793, 2.193], [-4.659, -0.897, 2.193], [-6.212, 1.793, 2.193], [-1.553, 4.483, 2.193], [-3.106, 1.793, 2.193], [-9.318, 0.0, 2.781], [-6.212, 0.0, 2.781], [-7.765, 2.69, 2.781], [-3.106, 0.0, 2.781], [-4.659, 2.69, 2.781], [0.0, 0.0, 2.781], [-1.553, 2.69, 2.781], [-9.318, -0.003, 4.678], [-6.202, -0.002, 4.694], [-7.761, 2.687, 4.672], [-3.103, 0.004, 4.691], [-4.648, 2.694, 4.698], [-0.005, -0.001, 4.686], [-1.56, 2.695, 4.685], [-0.009, 1.798, 5.257], [-7.764, -0.903, 5.251], [-9.316, 1.795, 5.249], [-4.642, -0.893, 5.287], [-6.207, 1.8, 5.258], [-1.559, 4.482, 5.284], [-3.097, 1.789, 5.292], [-10.88, -0.884, 7.147], [-9.313, 1.8, 7.141], [-7.765, -0.909, 7.148], [-6.211, 1.805, 7.158], [-1.56, 4.482, 7.198], [-4.634, -0.89, 7.214], [-3.093, 1.785, 7.211], [-6.222, 0.008, 7.704], [0.005, 0.015, 7.721], [-9.323, 0.004, 7.703], [-4.653, 2.676, 7.762], [-7.77, 2.682, 7.746], [-1.539, 2.689, 7.807], [-3.079, 0.01, 7.842], [-10.833, 2.72, 9.59], [-6.256, 0.004, 9.585], [-9.306, 0.011, 9.579], [-4.687, 2.684, 9.665], [-1.504, 2.683, 9.719], [-7.781, 2.672, 9.682], [-3.092, 0.011, 9.818], [-4.734, -0.895, 10.114], [-7.796, -0.895, 10.149], [-9.355, 1.77, 10.197], [-6.22, 1.759, 10.25], [-10.795, -0.917, 10.281], [-3.107, 1.917, 10.432], [-1.393, 4.47, 10.342], [-3.311, 3.311, 11.769], [-9.85, 1.484, 11.774], [-4.986, -0.513, 11.81], [-7.648, -0.778, 11.793], [-6.467, 1.662, 11.881], [-10.075, -1.127, 11.809], [-2.002, 1.38, 12.003], [-3.113, -0.199, 12.279], [-0.02, 4.476, 13.484], [-8.596, -1.203, 13.463], [-5.672, 0.696, 13.449], [-2.922, 2.419, 13.506], [-8.916, 2.187, 13.491], [-0.877, 2.646, 13.544], [-4.95, 2.54, 13.508], [-6.509, -1.17, 13.57], [-10.496, -1.67, 13.645], [-2.12, 4.349, 13.718], [-2.242, 1.76, 15.315], [-10.397, 1.109, 15.306], [-4.996, -0.138, 15.244], [-7.724, 3.244, 15.14], [-2.949, -0.109, 15.277], [-0.229, 1.91, 15.283], [-5.687, 3.37, 15.15], [-8.346, 1.325, 15.183], [-3.645, 3.386, 15.283], [-0.895, 0.0, 15.243], [-6.345, 1.492, 15.188], [-9.078, -0.561, 15.297], [-2.232, 4.48, 17.036], [-10.384, -1.572, 17.024], [-4.962, 2.541, 16.953], [-7.699, 0.484, 16.961], [-2.94, 2.606, 17.008], [-0.208, 4.618, 17.018], [-5.7, 0.679, 16.963], [-8.36, -1.414, 16.973], [-3.677, 0.751, 16.987], [-0.91, 2.743, 17.031], [-6.352, -1.22, 16.956], [-9.066, 2.078, 16.999], [-2.227, 1.816, 18.746], [-10.39, 1.12, 18.749], [-4.974, -0.15, 18.71], [-7.684, 3.174, 18.725], [-2.949, -0.046, 18.726], [-0.202, 1.926, 18.755], [-5.676, 3.352, 18.699], [-8.371, 1.287, 18.729], [-3.651, 3.466, 18.719], [-0.917, 0.057, 18.757], [-6.358, 1.465, 18.722], [-9.057, -0.601, 18.723], [-2.231, 4.526, 20.454], [-10.391, -1.568, 20.488], [-4.978, 2.536, 20.445], [-7.67, 0.482, 20.453], [-2.955, 2.659, 20.449], [-0.194, 4.615, 20.498], [-5.67, 0.649, 20.481], [-8.372, -1.391, 20.49], [-3.644, 0.782, 20.443], [-0.916, 2.746, 20.474], [-6.358, -1.232, 20.449], [-9.058, 2.102, 20.459]]}}], "notes_on_the_results": {"notes": ["the search could add or remove atoms at the chemical potentials given, as if from a reservoir, and the interface energy includes what that gained; had the two crystals been their only source, with pure elements left over, the same cells would give 2.37 J/m², or less if those elements reacted in turn", "the learned potential has this contact's own cell up to 5% from r²SCAN's, so its choice of cells, and the strain energy that the interface energy rests on, are less sure"]}, "run_times": ["structure search with the learned potential PET-MAD, 7 runs (216 to 280 atoms): 905 to 2,105 s each on 16 vCPUs (AMD EPYC, Intel Xeon).", "r²SCAN relaxation in our DFT code, 4 runs (216 to 280 atoms): 536 to 943 s each on 16 vCPUs (Intel Xeon).", "r²SCAN single point in our DFT code (279 atoms): 2,831 s on 16 vCPUs (Intel Xeon).", "r²SCAN single point in our DFT code, 3 runs (216 to 280 atoms): 349 to 496 s each on 16 vCPUs (Intel Xeon)."]}